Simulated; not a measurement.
{"series": "Added H atoms in amorphous oxides with Sn:Zn = 1:2 and no In", "what_changes": "the added cation, which is a seventh of all, with the O that keeps every cation fully oxidised, and the cells' size and rate of cooling where the members' names differ in them. Size alone can do as much as a cation, since In-rich cells of 60 metal atoms quenched 2 to 3% denser than those of 72. Films of In, Ga and Zn alone, but for In₂O₃ in its smaller cells, were quenched by another version of the learned potential", "about": "These values are gathered from the members' own records, and the series may have further members that aren't given here. A pair of members is compared in the methods that have both. The methods disagree on it if two put it in opposite orders, each by more than any stated margin, and it's otherwise too close to tell if one is within that margin. Signs are counted likewise. A percentage is null where the mean size is within the margin. Agreement between methods doesn't show that they're right.", "quantities": [{"quantity": "the share of sites that aren't at charge +1 with the Fermi level at the conduction edge, before any hop, in %", "methods_and_checks": ["Plane-wave PAW DFT, in periodic amorphous cells of 52 to 72 metal atoms that a learned potential quenched and r²SCAN relaxed. r²SCAN found the structures, and the hybrids are single points there. DD-PBE0 has 1/ε∞ of exact exchange, and HISS is a double range-separated hybrid. \"HSE06, relaxed\" is no single point, but has each structure converged again in HSE06. At each charge DFT relaxed starting structures about the site, and for a full shell that stayed there a learned potential proposed more. The lowest form at the site was taken, which needn't be the lowest in the cell. Where hops were searched, it then settled, step by step, into any lower minimum that it reaches with its electrons kept, either over less than 0.2 eV or, if that minimum is no hop away, by a way no higher than its lowest hop. Values are for the settled form unless they say otherwise. H was searched throughout one sphere, of radius 3.5 Å about an O, so its forms lie at different places. At +1 it's a hydroxyl. At −1 it was searched as H⁻ on metal, and separately as a hydroxyl beside two electrons that metals trap within 4.2 Å of the H, and a level takes the lower of those in each method unless it says otherwise. That second search mostly began by drawing two metals together as the O between them made way, or by making room for a lone pair on any Sn, Sb or Ge. It had no learned potential, hops or settling, so how fast its form arises is unknown, and charge 0 wasn't started from it. A formation energy has the Fermi level at the conduction edge, counts O from ½O₂ and H from ½H₂ at rest, and has Kumagai and Oba's correction for a charge's images. A level (q/q′) is the Fermi level at which those charges tie. Levels are counted from the same method's conduction edge in the perfect cell, with its atoms at rest, so a negative one is in the gap and a positive one in the band. A site that traps nothing in r²SCAN counts as a donor in the hybrids too, in which no search was made. A random sample of defects was repeated, across some tens of amorphous oxides of In or Sn with various other cations. From each method's conduction edge, 136 levels lay on average 0.53 eV higher in r²SCAN than in the RPA with G₀W₀'s edge, and 0.38 higher in HSE06 (20 and 14% of G₀W₀'s gap). DD-PBE0's and HISS's differed from the RPA's by 2 and 4% of it (root mean squares), though their gaps are 19 and 23% wider. None of those was a one-electron level, or that of a hydroxyl's own search. Shallow forms may ionise in a larger cell. Nothing that this method gives for defects in this film has been checked against measurements. Against six measured amorphous oxides with Sn or Mg, HSE06's gaps were on average 31% too narrow, and HISS's and DD-PBE0's 12 and 15% off (root mean squares). What follows is of the same method in oxides of In, Ga and Zn alone. We found no measured thermodynamic level or formation energy of this defect in an amorphous film, so those and their trends with composition are unchecked. r²SCAN and HSE06 make H a shallow donor in crystalline ZnO, In₂O₃ and β-Ga₂O₃, as H or muonium is observed to be, while DD-PBE0 and HISS put its (+1/−1) level 0.3 eV under β-Ga₂O₃'s conduction edge. In dense amorphous InGaZnO₄ each method makes the lowest H⁺ stabler than the lowest H⁻ up to the conduction edge, in all eight cells, and in HSE06 no neutral atom was stable at any of 58 sites, as measured carriers and muons imply. A hydroxyl beside two trapped electrons, which was searched after that check, is stabler than the cell's lowest H⁺ at the edge in one of them in DD-PBE0 and HISS, and in none in r²SCAN or HSE06. With no bar set, H⁻'s filled level there (at the 50 or so sites where it stood out from the valence band) was on average 27% shallower in HSE06 than a measured state that grows with H but may be OH's, and 3 to 6% deeper in HISS and DD-PBE0. Five of hydrogen's harmonic wavenumbers in crystalline ZnO and In₂O₃ were 5.3% from measured ones in r²SCAN (root mean square, with the stretches' anharmonicity taken out), which just misses our bar of 5%. HSE06's gap of amorphous InGaZnO₄ is 21% under measured ones, and DD-PBE0's and HISS's are 8 to 9% over."], "members": [{"member": "Sn:Zn = 1:2, in cells of 154 atoms, cooled at 30 K/ps", "note": "Of 18 sites.", "r²SCAN": 0.0, "HSE06": 0.0, "DD-PBE0": 17.0, "HISS": 17.0}, {"member": "Al:Sn:Zn = 1:2:4, in cells of 165 atoms, cooled at 30 K/ps", "note": "Of 12 sites.", "r²SCAN": 0.0, "HSE06": 17.0, "DD-PBE0": 92.0, "HISS": 75.0}, {"member": "Ga:Sn:Zn = 1:2:4, in cells of 165 atoms, cooled at 30 K/ps", "note": "Of 12 sites.", "r²SCAN": 0.0, "HSE06": 8.0, "DD-PBE0": 58.0, "HISS": 33.0}], "agreement": {"margin": 20.0, "all methods": {"on_each_member's_sign": {"agree": 0, "disagree": 0, "too_close_to_tell": 3}, "on_each_pair's_order": {"agree": 0, "disagree": 0, "too_close_to_tell": 3}}, "HSE06 against r²SCAN": {"on_each_member's_sign": {"agree": 0, "disagree": 0, "too_close_to_tell": 3}, "on_each_pair's_order": {"agree": 0, "disagree": 0, "too_close_to_tell": 3}, "mean_difference": 8.33, "mean_absolute_difference_as_percent_of_the_mean_size": null, "mean_absolute_difference_in_changes_between_members_as_percent_of_their_mean_size": null}, "DD-PBE0 against r²SCAN": {"on_each_member's_sign": {"agree": 0, "disagree": 0, "too_close_to_tell": 3}, "on_each_pair's_order": {"agree": 0, "disagree": 0, "too_close_to_tell": 3}, "mean_difference": 55.7, "mean_absolute_difference_as_percent_of_the_mean_size": null, "mean_absolute_difference_in_changes_between_members_as_percent_of_their_mean_size": null}, "HISS against r²SCAN": {"on_each_member's_sign": {"agree": 0, "disagree": 0, "too_close_to_tell": 3}, "on_each_pair's_order": {"agree": 0, "disagree": 0, "too_close_to_tell": 3}, "mean_difference": 41.7, "mean_absolute_difference_as_percent_of_the_mean_size": null, "mean_absolute_difference_in_changes_between_members_as_percent_of_their_mean_size": null}}}, {"quantity": "the mean over sites of the level (+1/−1) from the conduction edge, in eV", "methods_and_checks": ["Plane-wave PAW DFT, in periodic amorphous cells of 52 to 72 metal atoms that a learned potential quenched and r²SCAN relaxed. r²SCAN found the structures, and the hybrids are single points there. DD-PBE0 has 1/ε∞ of exact exchange, and HISS is a double range-separated hybrid. \"HSE06, relaxed\" is no single point, but has each structure converged again in HSE06. At each charge DFT relaxed starting structures about the site, and for a full shell that stayed there a learned potential proposed more. The lowest form at the site was taken, which needn't be the lowest in the cell. Where hops were searched, it then settled, step by step, into any lower minimum that it reaches with its electrons kept, either over less than 0.2 eV or, if that minimum is no hop away, by a way no higher than its lowest hop. Values are for the settled form unless they say otherwise. H was searched throughout one sphere, of radius 3.5 Å about an O, so its forms lie at different places. At +1 it's a hydroxyl. At −1 it was searched as H⁻ on metal, and separately as a hydroxyl beside two electrons that metals trap within 4.2 Å of the H, and a level takes the lower of those in each method unless it says otherwise. That second search mostly began by drawing two metals together as the O between them made way, or by making room for a lone pair on any Sn, Sb or Ge. It had no learned potential, hops or settling, so how fast its form arises is unknown, and charge 0 wasn't started from it. A formation energy has the Fermi level at the conduction edge, counts O from ½O₂ and H from ½H₂ at rest, and has Kumagai and Oba's correction for a charge's images. A level (q/q′) is the Fermi level at which those charges tie. Levels are counted from the same method's conduction edge in the perfect cell, with its atoms at rest, so a negative one is in the gap and a positive one in the band. A site that has no such form, as one that traps nothing, has no value. Two sites of a cell that give the same values, as where they lead to one form, count once. The methods share their sites, so they can agree on a difference that is only the sites' scatter, and the margin is only about one standard error of a difference. A random sample of defects was repeated, across some tens of amorphous oxides of In or Sn with various other cations. From each method's conduction edge, 136 levels lay on average 0.53 eV higher in r²SCAN than in the RPA with G₀W₀'s edge, and 0.38 higher in HSE06 (20 and 14% of G₀W₀'s gap). DD-PBE0's and HISS's differed from the RPA's by 2 and 4% of it (root mean squares), though their gaps are 19 and 23% wider. None of those was a one-electron level, or that of a hydroxyl's own search. Shallow forms may ionise in a larger cell. Nothing that this method gives for defects in this film has been checked against measurements. Against six measured amorphous oxides with Sn or Mg, HSE06's gaps were on average 31% too narrow, and HISS's and DD-PBE0's 12 and 15% off (root mean squares). What follows is of the same method in oxides of In, Ga and Zn alone. We found no measured thermodynamic level or formation energy of this defect in an amorphous film, so those and their trends with composition are unchecked. r²SCAN and HSE06 make H a shallow donor in crystalline ZnO, In₂O₃ and β-Ga₂O₃, as H or muonium is observed to be, while DD-PBE0 and HISS put its (+1/−1) level 0.3 eV under β-Ga₂O₃'s conduction edge. In dense amorphous InGaZnO₄ each method makes the lowest H⁺ stabler than the lowest H⁻ up to the conduction edge, in all eight cells, and in HSE06 no neutral atom was stable at any of 58 sites, as measured carriers and muons imply. A hydroxyl beside two trapped electrons, which was searched after that check, is stabler than the cell's lowest H⁺ at the edge in one of them in DD-PBE0 and HISS, and in none in r²SCAN or HSE06. With no bar set, H⁻'s filled level there (at the 50 or so sites where it stood out from the valence band) was on average 27% shallower in HSE06 than a measured state that grows with H but may be OH's, and 3 to 6% deeper in HISS and DD-PBE0. Five of hydrogen's harmonic wavenumbers in crystalline ZnO and In₂O₃ were 5.3% from measured ones in r²SCAN (root mean square, with the stretches' anharmonicity taken out), which just misses our bar of 5%. HSE06's gap of amorphous InGaZnO₄ is 21% under measured ones, and DD-PBE0's and HISS's are 8 to 9% over."], "members": [{"member": "Sn:Zn = 1:2, in cells of 154 atoms, cooled at 30 K/ps", "note": "Over 15 of 18 sites, with a standard error of about 0.06. At 7 of those 15 sites it rests on a form that is shallow in r²SCAN, with a filled level over the conduction edge or within 0.3 eV of it, and half or more of such forms ionised in a larger cell of an In–Ga–Zn oxide.", "r²SCAN": 0.73, "HSE06": 0.55, "DD-PBE0": 0.18, "HISS": 0.25, "HSE06, relaxed": 0.5}, {"member": "Al:Sn:Zn = 1:2:4, in cells of 165 atoms, cooled at 30 K/ps", "note": "Over 12 of 12 sites, with a standard error of about 0.05.", "r²SCAN": 0.43, "HSE06": 0.22, "DD-PBE0": -0.22, "HISS": -0.09, "HSE06, relaxed": 0.17}, {"member": "Ga:Sn:Zn = 1:2:4, in cells of 165 atoms, cooled at 30 K/ps", "note": "Over 11 of 12 sites, with a standard error of about 0.05.", "r²SCAN": 0.54, "HSE06": 0.32, "DD-PBE0": -0.07, "HISS": -0.01, "HSE06, relaxed": 0.27}], "agreement": {"margin": 0.08, "all methods": {"on_each_member's_sign": {"agree": 1, "disagree": 1, "too_close_to_tell": 1}, "on_each_pair's_order": {"agree": 2, "disagree": 0, "too_close_to_tell": 1}}, "HSE06 against r²SCAN": {"on_each_member's_sign": {"agree": 3, "disagree": 0}, "on_each_pair's_order": {"agree": 3, "disagree": 0}, "mean_difference": -0.203, "mean_absolute_difference_as_percent_of_the_mean_size": 35.9, "mean_absolute_difference_in_changes_between_members_as_percent_of_their_mean_size": 13.3}, "DD-PBE0 against r²SCAN": {"on_each_member's_sign": {"agree": 1, "disagree": 1, "too_close_to_tell": 1}, "on_each_pair's_order": {"agree": 3, "disagree": 0}, "mean_difference": -0.603, "mean_absolute_difference_as_percent_of_the_mean_size": 106.5, "mean_absolute_difference_in_changes_between_members_as_percent_of_their_mean_size": 33.3}, "HISS against r²SCAN": {"on_each_member's_sign": {"agree": 1, "disagree": 1, "too_close_to_tell": 1}, "on_each_pair's_order": {"agree": 2, "disagree": 0, "too_close_to_tell": 1}, "mean_difference": -0.517, "mean_absolute_difference_as_percent_of_the_mean_size": 91.2, "mean_absolute_difference_in_changes_between_members_as_percent_of_their_mean_size": 23.3}, "HSE06, relaxed against r²SCAN": {"on_each_member's_sign": {"agree": 3, "disagree": 0}, "on_each_pair's_order": {"agree": 3, "disagree": 0}, "mean_difference": -0.253, "mean_absolute_difference_as_percent_of_the_mean_size": 44.7, "mean_absolute_difference_in_changes_between_members_as_percent_of_their_mean_size": 13.3}}}, {"quantity": "the mean over sites of the level (+1/−1) from the conduction edge once each charge has made the most downhill of its lowest few hops, if any, in eV", "methods_and_checks": ["Plane-wave PAW DFT, in periodic amorphous cells of 52 to 72 metal atoms that a learned potential quenched and r²SCAN relaxed. r²SCAN found the structures, and the hybrids are single points there. DD-PBE0 has 1/ε∞ of exact exchange, and HISS is a double range-separated hybrid. \"HSE06, relaxed\" is no single point, but has each structure converged again in HSE06. At each charge DFT relaxed starting structures about the site, and for a full shell that stayed there a learned potential proposed more. The lowest form at the site was taken, which needn't be the lowest in the cell. Where hops were searched, it then settled, step by step, into any lower minimum that it reaches with its electrons kept, either over less than 0.2 eV or, if that minimum is no hop away, by a way no higher than its lowest hop. Values are for the settled form unless they say otherwise. H was searched throughout one sphere, of radius 3.5 Å about an O, so its forms lie at different places. At +1 it's a hydroxyl. At −1 it was searched as H⁻ on metal, and separately as a hydroxyl beside two electrons that metals trap within 4.2 Å of the H, and a level takes the lower of those in each method unless it says otherwise. That second search mostly began by drawing two metals together as the O between them made way, or by making room for a lone pair on any Sn, Sb or Ge. It had no learned potential, hops or settling, so how fast its form arises is unknown, and charge 0 wasn't started from it. A formation energy has the Fermi level at the conduction edge, counts O from ½O₂ and H from ½H₂ at rest, and has Kumagai and Oba's correction for a charge's images. A level (q/q′) is the Fermi level at which those charges tie. Levels are counted from the same method's conduction edge in the perfect cell, with its atoms at rest, so a negative one is in the gap and a positive one in the band. A site that has no such form, as one that traps nothing, has no value. Two sites of a cell that give the same values, as where they lead to one form, count once. The methods share their sites, so they can agree on a difference that is only the sites' scatter, and the margin is only about one standard error of a difference. A random sample of defects was repeated, across some tens of amorphous oxides of In or Sn with various other cations. From each method's conduction edge, 136 levels lay on average 0.53 eV higher in r²SCAN than in the RPA with G₀W₀'s edge, and 0.38 higher in HSE06 (20 and 14% of G₀W₀'s gap). DD-PBE0's and HISS's differed from the RPA's by 2 and 4% of it (root mean squares), though their gaps are 19 and 23% wider. None of those was a one-electron level, or that of a hydroxyl's own search. Shallow forms may ionise in a larger cell. Nothing that this method gives for defects in this film has been checked against measurements. Against six measured amorphous oxides with Sn or Mg, HSE06's gaps were on average 31% too narrow, and HISS's and DD-PBE0's 12 and 15% off (root mean squares). What follows is of the same method in oxides of In, Ga and Zn alone. We found no measured thermodynamic level or formation energy of this defect in an amorphous film, so those and their trends with composition are unchecked. r²SCAN and HSE06 make H a shallow donor in crystalline ZnO, In₂O₃ and β-Ga₂O₃, as H or muonium is observed to be, while DD-PBE0 and HISS put its (+1/−1) level 0.3 eV under β-Ga₂O₃'s conduction edge. In dense amorphous InGaZnO₄ each method makes the lowest H⁺ stabler than the lowest H⁻ up to the conduction edge, in all eight cells, and in HSE06 no neutral atom was stable at any of 58 sites, as measured carriers and muons imply. A hydroxyl beside two trapped electrons, which was searched after that check, is stabler than the cell's lowest H⁺ at the edge in one of them in DD-PBE0 and HISS, and in none in r²SCAN or HSE06. With no bar set, H⁻'s filled level there (at the 50 or so sites where it stood out from the valence band) was on average 27% shallower in HSE06 than a measured state that grows with H but may be OH's, and 3 to 6% deeper in HISS and DD-PBE0. Five of hydrogen's harmonic wavenumbers in crystalline ZnO and In₂O₃ were 5.3% from measured ones in r²SCAN (root mean square, with the stretches' anharmonicity taken out), which just misses our bar of 5%. HSE06's gap of amorphous InGaZnO₄ is 21% under measured ones, and DD-PBE0's and HISS's are 8 to 9% over."], "members": [{"member": "Sn:Zn = 1:2, in cells of 154 atoms, cooled at 30 K/ps", "note": "Over 15 of 18 sites, with a standard error of about 0.06. At 7 of those 15 sites it rests on a form that is shallow in r²SCAN, with a filled level over the conduction edge or within 0.3 eV of it, and half or more of such forms ionised in a larger cell of an In–Ga–Zn oxide.", "r²SCAN": 0.75, "HSE06": 0.56, "DD-PBE0": 0.2, "HISS": 0.27, "HSE06, relaxed": 0.51}, {"member": "Al:Sn:Zn = 1:2:4, in cells of 165 atoms, cooled at 30 K/ps", "note": "Over 12 of 12 sites, with a standard error of about 0.05.", "r²SCAN": 0.41, "HSE06": 0.2, "DD-PBE0": -0.24, "HISS": -0.11, "HSE06, relaxed": 0.15}, {"member": "Ga:Sn:Zn = 1:2:4, in cells of 165 atoms, cooled at 30 K/ps", "note": "Over 11 of 12 sites, with a standard error of about 0.05.", "r²SCAN": 0.54, "HSE06": 0.32, "DD-PBE0": -0.07, "HISS": -0.01, "HSE06, relaxed": 0.27}], "agreement": {"margin": 0.08, "all methods": {"on_each_member's_sign": {"agree": 1, "disagree": 1, "too_close_to_tell": 1}, "on_each_pair's_order": {"agree": 3, "disagree": 0}}, "HSE06 against r²SCAN": {"on_each_member's_sign": {"agree": 3, "disagree": 0}, "on_each_pair's_order": {"agree": 3, "disagree": 0}, "mean_difference": -0.207, "mean_absolute_difference_as_percent_of_the_mean_size": 36.5, "mean_absolute_difference_in_changes_between_members_as_percent_of_their_mean_size": 8.8}, "DD-PBE0 against r²SCAN": {"on_each_member's_sign": {"agree": 1, "disagree": 1, "too_close_to_tell": 1}, "on_each_pair's_order": {"agree": 3, "disagree": 0}, "mean_difference": -0.603, "mean_absolute_difference_as_percent_of_the_mean_size": 106.5, "mean_absolute_difference_in_changes_between_members_as_percent_of_their_mean_size": 29.4}, "HISS against r²SCAN": {"on_each_member's_sign": {"agree": 1, "disagree": 1, "too_close_to_tell": 1}, "on_each_pair's_order": {"agree": 3, "disagree": 0}, "mean_difference": -0.517, "mean_absolute_difference_as_percent_of_the_mean_size": 91.2, "mean_absolute_difference_in_changes_between_members_as_percent_of_their_mean_size": 20.6}, "HSE06, relaxed against r²SCAN": {"on_each_member's_sign": {"agree": 3, "disagree": 0}, "on_each_pair's_order": {"agree": 3, "disagree": 0}, "mean_difference": -0.257, "mean_absolute_difference_as_percent_of_the_mean_size": 45.3, "mean_absolute_difference_in_changes_between_members_as_percent_of_their_mean_size": 8.8}}}, {"quantity": "the mean over sites of the formation energy at charge +1, in eV", "methods_and_checks": ["Plane-wave PAW DFT, in periodic amorphous cells of 52 to 72 metal atoms that a learned potential quenched and r²SCAN relaxed. r²SCAN found the structures, and the hybrids are single points there. DD-PBE0 has 1/ε∞ of exact exchange, and HISS is a double range-separated hybrid. \"HSE06, relaxed\" is no single point, but has each structure converged again in HSE06. At each charge DFT relaxed starting structures about the site, and for a full shell that stayed there a learned potential proposed more. The lowest form at the site was taken, which needn't be the lowest in the cell. Where hops were searched, it then settled, step by step, into any lower minimum that it reaches with its electrons kept, either over less than 0.2 eV or, if that minimum is no hop away, by a way no higher than its lowest hop. Values are for the settled form unless they say otherwise. H was searched throughout one sphere, of radius 3.5 Å about an O, so its forms lie at different places. At +1 it's a hydroxyl. At −1 it was searched as H⁻ on metal, and separately as a hydroxyl beside two electrons that metals trap within 4.2 Å of the H, and a level takes the lower of those in each method unless it says otherwise. That second search mostly began by drawing two metals together as the O between them made way, or by making room for a lone pair on any Sn, Sb or Ge. It had no learned potential, hops or settling, so how fast its form arises is unknown, and charge 0 wasn't started from it. A formation energy has the Fermi level at the conduction edge, counts O from ½O₂ and H from ½H₂ at rest, and has Kumagai and Oba's correction for a charge's images. A level (q/q′) is the Fermi level at which those charges tie. Levels are counted from the same method's conduction edge in the perfect cell, with its atoms at rest, so a negative one is in the gap and a positive one in the band. A site that has no such form, as one that traps nothing, has no value. Two sites of a cell that give the same values, as where they lead to one form, count once. The methods share their sites, so they can agree on a difference that is only the sites' scatter, and the margin is only about one standard error of a difference. A random sample of defects was repeated, across some tens of amorphous oxides of In or Sn with various other cations. From each method's conduction edge, 136 levels lay on average 0.53 eV higher in r²SCAN than in the RPA with G₀W₀'s edge, and 0.38 higher in HSE06 (20 and 14% of G₀W₀'s gap). DD-PBE0's and HISS's differed from the RPA's by 2 and 4% of it (root mean squares), though their gaps are 19 and 23% wider. None of those was a one-electron level, or that of a hydroxyl's own search. Shallow forms may ionise in a larger cell. Nothing that this method gives for defects in this film has been checked against measurements. Against six measured amorphous oxides with Sn or Mg, HSE06's gaps were on average 31% too narrow, and HISS's and DD-PBE0's 12 and 15% off (root mean squares). What follows is of the same method in oxides of In, Ga and Zn alone. We found no measured thermodynamic level or formation energy of this defect in an amorphous film, so those and their trends with composition are unchecked. r²SCAN and HSE06 make H a shallow donor in crystalline ZnO, In₂O₃ and β-Ga₂O₃, as H or muonium is observed to be, while DD-PBE0 and HISS put its (+1/−1) level 0.3 eV under β-Ga₂O₃'s conduction edge. In dense amorphous InGaZnO₄ each method makes the lowest H⁺ stabler than the lowest H⁻ up to the conduction edge, in all eight cells, and in HSE06 no neutral atom was stable at any of 58 sites, as measured carriers and muons imply. A hydroxyl beside two trapped electrons, which was searched after that check, is stabler than the cell's lowest H⁺ at the edge in one of them in DD-PBE0 and HISS, and in none in r²SCAN or HSE06. With no bar set, H⁻'s filled level there (at the 50 or so sites where it stood out from the valence band) was on average 27% shallower in HSE06 than a measured state that grows with H but may be OH's, and 3 to 6% deeper in HISS and DD-PBE0. Five of hydrogen's harmonic wavenumbers in crystalline ZnO and In₂O₃ were 5.3% from measured ones in r²SCAN (root mean square, with the stretches' anharmonicity taken out), which just misses our bar of 5%. HSE06's gap of amorphous InGaZnO₄ is 21% under measured ones, and DD-PBE0's and HISS's are 8 to 9% over."], "members": [{"member": "Sn:Zn = 1:2, in cells of 154 atoms, cooled at 30 K/ps", "note": "Over 18 of 18 sites, with a standard error of about 0.05.", "r²SCAN": -0.92, "HSE06": -0.76, "DD-PBE0": -0.4, "HISS": -0.45, "HSE06, relaxed": -0.71}, {"member": "Al:Sn:Zn = 1:2:4, in cells of 165 atoms, cooled at 30 K/ps", "note": "Over 12 of 12 sites, with a standard error of about 0.09.", "r²SCAN": -0.72, "HSE06": -0.54, "DD-PBE0": -0.12, "HISS": -0.26, "HSE06, relaxed": -0.49}, {"member": "Ga:Sn:Zn = 1:2:4, in cells of 165 atoms, cooled at 30 K/ps", "note": "Over 12 of 12 sites, with a standard error of about 0.06.", "r²SCAN": -0.94, "HSE06": -0.78, "DD-PBE0": -0.39, "HISS": -0.49, "HSE06, relaxed": -0.72}], "agreement": {"margin": 0.12, "all methods": {"on_each_member's_sign": {"agree": 2, "disagree": 0, "too_close_to_tell": 1}, "on_each_pair's_order": {"agree": 2, "disagree": 0, "too_close_to_tell": 1}}, "HSE06 against r²SCAN": {"on_each_member's_sign": {"agree": 3, "disagree": 0}, "on_each_pair's_order": {"agree": 2, "disagree": 0, "too_close_to_tell": 1}, "mean_difference": 0.167, "mean_absolute_difference_as_percent_of_the_mean_size": 19.4, "mean_absolute_difference_in_changes_between_members_as_percent_of_their_mean_size": 9.1}, "DD-PBE0 against r²SCAN": {"on_each_member's_sign": {"agree": 2, "disagree": 0, "too_close_to_tell": 1}, "on_each_pair's_order": {"agree": 2, "disagree": 0, "too_close_to_tell": 1}, "mean_difference": 0.557, "mean_absolute_difference_as_percent_of_the_mean_size": 64.7, "mean_absolute_difference_in_changes_between_members_as_percent_of_their_mean_size": 36.4}, "HISS against r²SCAN": {"on_each_member's_sign": {"agree": 3, "disagree": 0}, "on_each_pair's_order": {"agree": 2, "disagree": 0, "too_close_to_tell": 1}, "mean_difference": 0.46, "mean_absolute_difference_as_percent_of_the_mean_size": 53.5, "mean_absolute_difference_in_changes_between_members_as_percent_of_their_mean_size": 9.1}, "HSE06, relaxed against r²SCAN": {"on_each_member's_sign": {"agree": 3, "disagree": 0}, "on_each_pair's_order": {"agree": 2, "disagree": 0, "too_close_to_tell": 1}, "mean_difference": 0.22, "mean_absolute_difference_as_percent_of_the_mean_size": 25.6, "mean_absolute_difference_in_changes_between_members_as_percent_of_their_mean_size": 9.1}}}, {"quantity": "the mean over sites of the formation energy at charge −1, in eV", "methods_and_checks": ["Plane-wave PAW DFT, in periodic amorphous cells of 52 to 72 metal atoms that a learned potential quenched and r²SCAN relaxed. r²SCAN found the structures, and the hybrids are single points there. DD-PBE0 has 1/ε∞ of exact exchange, and HISS is a double range-separated hybrid. \"HSE06, relaxed\" is no single point, but has each structure converged again in HSE06. At each charge DFT relaxed starting structures about the site, and for a full shell that stayed there a learned potential proposed more. The lowest form at the site was taken, which needn't be the lowest in the cell. Where hops were searched, it then settled, step by step, into any lower minimum that it reaches with its electrons kept, either over less than 0.2 eV or, if that minimum is no hop away, by a way no higher than its lowest hop. Values are for the settled form unless they say otherwise. H was searched throughout one sphere, of radius 3.5 Å about an O, so its forms lie at different places. At +1 it's a hydroxyl. At −1 it was searched as H⁻ on metal, and separately as a hydroxyl beside two electrons that metals trap within 4.2 Å of the H, and a level takes the lower of those in each method unless it says otherwise. That second search mostly began by drawing two metals together as the O between them made way, or by making room for a lone pair on any Sn, Sb or Ge. It had no learned potential, hops or settling, so how fast its form arises is unknown, and charge 0 wasn't started from it. A formation energy has the Fermi level at the conduction edge, counts O from ½O₂ and H from ½H₂ at rest, and has Kumagai and Oba's correction for a charge's images. A level (q/q′) is the Fermi level at which those charges tie. Levels are counted from the same method's conduction edge in the perfect cell, with its atoms at rest, so a negative one is in the gap and a positive one in the band. A site that has no such form, as one that traps nothing, has no value. Two sites of a cell that give the same values, as where they lead to one form, count once. The methods share their sites, so they can agree on a difference that is only the sites' scatter, and the margin is only about one standard error of a difference. A random sample of defects was repeated, across some tens of amorphous oxides of In or Sn with various other cations. From each method's conduction edge, 136 levels lay on average 0.53 eV higher in r²SCAN than in the RPA with G₀W₀'s edge, and 0.38 higher in HSE06 (20 and 14% of G₀W₀'s gap). DD-PBE0's and HISS's differed from the RPA's by 2 and 4% of it (root mean squares), though their gaps are 19 and 23% wider. None of those was a one-electron level, or that of a hydroxyl's own search. Shallow forms may ionise in a larger cell. Nothing that this method gives for defects in this film has been checked against measurements. Against six measured amorphous oxides with Sn or Mg, HSE06's gaps were on average 31% too narrow, and HISS's and DD-PBE0's 12 and 15% off (root mean squares). What follows is of the same method in oxides of In, Ga and Zn alone. We found no measured thermodynamic level or formation energy of this defect in an amorphous film, so those and their trends with composition are unchecked. r²SCAN and HSE06 make H a shallow donor in crystalline ZnO, In₂O₃ and β-Ga₂O₃, as H or muonium is observed to be, while DD-PBE0 and HISS put its (+1/−1) level 0.3 eV under β-Ga₂O₃'s conduction edge. In dense amorphous InGaZnO₄ each method makes the lowest H⁺ stabler than the lowest H⁻ up to the conduction edge, in all eight cells, and in HSE06 no neutral atom was stable at any of 58 sites, as measured carriers and muons imply. A hydroxyl beside two trapped electrons, which was searched after that check, is stabler than the cell's lowest H⁺ at the edge in one of them in DD-PBE0 and HISS, and in none in r²SCAN or HSE06. With no bar set, H⁻'s filled level there (at the 50 or so sites where it stood out from the valence band) was on average 27% shallower in HSE06 than a measured state that grows with H but may be OH's, and 3 to 6% deeper in HISS and DD-PBE0. Five of hydrogen's harmonic wavenumbers in crystalline ZnO and In₂O₃ were 5.3% from measured ones in r²SCAN (root mean square, with the stretches' anharmonicity taken out), which just misses our bar of 5%. HSE06's gap of amorphous InGaZnO₄ is 21% under measured ones, and DD-PBE0's and HISS's are 8 to 9% over."], "members": [{"member": "Sn:Zn = 1:2, in cells of 154 atoms, cooled at 30 K/ps", "note": "Over 15 of 18 sites, with a standard error of about 0.10. At 7 of those 15 sites it rests on a form that is shallow in r²SCAN, with a filled level over the conduction edge or within 0.3 eV of it, and half or more of such forms ionised in a larger cell of an In–Ga–Zn oxide.", "r²SCAN": 0.51, "HSE06": 0.3, "DD-PBE0": -0.06, "HISS": 0.02, "HSE06, relaxed": 0.25}, {"member": "Al:Sn:Zn = 1:2:4, in cells of 165 atoms, cooled at 30 K/ps", "note": "Over 12 of 12 sites, with a standard error of about 0.10.", "r²SCAN": 0.15, "HSE06": -0.1, "DD-PBE0": -0.55, "HISS": -0.43, "HSE06, relaxed": -0.16}, {"member": "Ga:Sn:Zn = 1:2:4, in cells of 165 atoms, cooled at 30 K/ps", "note": "Over 11 of 12 sites, with a standard error of about 0.09.", "r²SCAN": 0.14, "HSE06": -0.14, "DD-PBE0": -0.54, "HISS": -0.48, "HSE06, relaxed": -0.17}], "agreement": {"margin": 0.14, "all methods": {"on_each_member's_sign": {"agree": 0, "disagree": 1, "too_close_to_tell": 2}, "on_each_pair's_order": {"agree": 2, "disagree": 0, "too_close_to_tell": 1}}, "HSE06 against r²SCAN": {"on_each_member's_sign": {"agree": 1, "disagree": 0, "too_close_to_tell": 2}, "on_each_pair's_order": {"agree": 2, "disagree": 0, "too_close_to_tell": 1}, "mean_difference": -0.247, "mean_absolute_difference_as_percent_of_the_mean_size": 92.5, "mean_absolute_difference_in_changes_between_members_as_percent_of_their_mean_size": 18.9}, "DD-PBE0 against r²SCAN": {"on_each_member's_sign": {"agree": 0, "disagree": 1, "too_close_to_tell": 2}, "on_each_pair's_order": {"agree": 2, "disagree": 0, "too_close_to_tell": 1}, "mean_difference": -0.65, "mean_absolute_difference_as_percent_of_the_mean_size": 243.8, "mean_absolute_difference_in_changes_between_members_as_percent_of_their_mean_size": 35.1}, "HISS against r²SCAN": {"on_each_member's_sign": {"agree": 0, "disagree": 1, "too_close_to_tell": 2}, "on_each_pair's_order": {"agree": 2, "disagree": 0, "too_close_to_tell": 1}, "mean_difference": -0.563, "mean_absolute_difference_as_percent_of_the_mean_size": 211.2, "mean_absolute_difference_in_changes_between_members_as_percent_of_their_mean_size": 35.1}, "HSE06, relaxed against r²SCAN": {"on_each_member's_sign": {"agree": 1, "disagree": 1, "too_close_to_tell": 1}, "on_each_pair's_order": {"agree": 2, "disagree": 0, "too_close_to_tell": 1}, "mean_difference": -0.293, "mean_absolute_difference_as_percent_of_the_mean_size": 110.0, "mean_absolute_difference_in_changes_between_members_as_percent_of_their_mean_size": 13.5}}}, {"quantity": "the mean over sites of the highest filled Kohn–Sham level with over 8% on H, where that is near or over the valence edge, at charge −1, from the conduction edge, in eV", "methods_and_checks": ["Plane-wave PAW DFT, in periodic amorphous cells of 52 to 72 metal atoms that a learned potential quenched and r²SCAN relaxed. r²SCAN found the structures, and the hybrids are single points there. DD-PBE0 has 1/ε∞ of exact exchange, and HISS is a double range-separated hybrid. \"HSE06, relaxed\" is no single point, but has each structure converged again in HSE06. At each charge DFT relaxed starting structures about the site, and for a full shell that stayed there a learned potential proposed more. The lowest form at the site was taken, which needn't be the lowest in the cell. Where hops were searched, it then settled, step by step, into any lower minimum that it reaches with its electrons kept, either over less than 0.2 eV or, if that minimum is no hop away, by a way no higher than its lowest hop. Values are for the settled form unless they say otherwise. H was searched throughout one sphere, of radius 3.5 Å about an O, so its forms lie at different places. At +1 it's a hydroxyl. At −1 it was searched as H⁻ on metal, and separately as a hydroxyl beside two electrons that metals trap within 4.2 Å of the H, and a level takes the lower of those in each method unless it says otherwise. That second search mostly began by drawing two metals together as the O between them made way, or by making room for a lone pair on any Sn, Sb or Ge. It had no learned potential, hops or settling, so how fast its form arises is unknown, and charge 0 wasn't started from it. A formation energy has the Fermi level at the conduction edge, counts O from ½O₂ and H from ½H₂ at rest, and has Kumagai and Oba's correction for a charge's images. A level (q/q′) is the Fermi level at which those charges tie. Levels are counted from the same method's conduction edge in the perfect cell, with its atoms at rest, so a negative one is in the gap and a positive one in the band. A site that has no such form, as one that traps nothing, has no value. Two sites of a cell that give the same values, as where they lead to one form, count once. The methods share their sites, so they can agree on a difference that is only the sites' scatter, and the margin is only about one standard error of a difference. A random sample of defects was repeated, across some tens of amorphous oxides of In or Sn with various other cations. From each method's conduction edge, 136 levels lay on average 0.53 eV higher in r²SCAN than in the RPA with G₀W₀'s edge, and 0.38 higher in HSE06 (20 and 14% of G₀W₀'s gap). DD-PBE0's and HISS's differed from the RPA's by 2 and 4% of it (root mean squares), though their gaps are 19 and 23% wider. None of those was a one-electron level, or that of a hydroxyl's own search. Shallow forms may ionise in a larger cell. Nothing that this method gives for defects in this film has been checked against measurements. Against six measured amorphous oxides with Sn or Mg, HSE06's gaps were on average 31% too narrow, and HISS's and DD-PBE0's 12 and 15% off (root mean squares). What follows is of the same method in oxides of In, Ga and Zn alone. We found no measured thermodynamic level or formation energy of this defect in an amorphous film, so those and their trends with composition are unchecked. r²SCAN and HSE06 make H a shallow donor in crystalline ZnO, In₂O₃ and β-Ga₂O₃, as H or muonium is observed to be, while DD-PBE0 and HISS put its (+1/−1) level 0.3 eV under β-Ga₂O₃'s conduction edge. In dense amorphous InGaZnO₄ each method makes the lowest H⁺ stabler than the lowest H⁻ up to the conduction edge, in all eight cells, and in HSE06 no neutral atom was stable at any of 58 sites, as measured carriers and muons imply. A hydroxyl beside two trapped electrons, which was searched after that check, is stabler than the cell's lowest H⁺ at the edge in one of them in DD-PBE0 and HISS, and in none in r²SCAN or HSE06. With no bar set, H⁻'s filled level there (at the 50 or so sites where it stood out from the valence band) was on average 27% shallower in HSE06 than a measured state that grows with H but may be OH's, and 3 to 6% deeper in HISS and DD-PBE0. Five of hydrogen's harmonic wavenumbers in crystalline ZnO and In₂O₃ were 5.3% from measured ones in r²SCAN (root mean square, with the stretches' anharmonicity taken out), which just misses our bar of 5%. HSE06's gap of amorphous InGaZnO₄ is 21% under measured ones, and DD-PBE0's and HISS's are 8 to 9% over."], "members": [{"member": "Sn:Zn = 1:2, in cells of 154 atoms, cooled at 30 K/ps", "note": "Over 18 of 18 sites, with a standard error of about 0.08. It leaves out any site whose level is buried in the valence band in one of these methods, and so may be too shallow. At 1 of those 18 sites it rests on a form that is shallow in r²SCAN, with a filled level over the conduction edge or within 0.3 eV of it, and half or more of such forms ionised in a larger cell of an In–Ga–Zn oxide.", "HISS": -2.83}, {"member": "Al:Sn:Zn = 1:2:4, in cells of 165 atoms, cooled at 30 K/ps", "note": "Over 10 of 12 sites, with a standard error of about 0.10. It leaves out any site whose level is buried in the valence band in one of these methods, and so may be too shallow.", "HSE06": -2.26, "DD-PBE0": -3.3, "HISS": -3.1, "HSE06, relaxed": -2.33}, {"member": "Ga:Sn:Zn = 1:2:4, in cells of 165 atoms, cooled at 30 K/ps", "note": "Over 8 of 12 sites, with a standard error of about 0.12. It leaves out any site whose level is buried in the valence band in one of these methods, and so may be too shallow.", "HSE06": -2.03, "DD-PBE0": -2.96, "HISS": -2.85, "HSE06, relaxed": -2.09}], "agreement": {"margin": 0.17, "all methods": {"on_each_member's_sign": {"agree": 2, "disagree": 0}, "on_each_pair's_order": {"agree": 1, "disagree": 0}}, "HSE06 against HISS": {"on_each_member's_sign": {"agree": 2, "disagree": 0}, "on_each_pair's_order": {"agree": 1, "disagree": 0}, "mean_difference": 0.83, "mean_absolute_difference_as_percent_of_the_mean_size": 27.9, "mean_absolute_difference_in_changes_between_members_as_percent_of_their_mean_size": 8.0}, "DD-PBE0 against HISS": {"on_each_member's_sign": {"agree": 2, "disagree": 0}, "on_each_pair's_order": {"agree": 1, "disagree": 0}, "mean_difference": -0.155, "mean_absolute_difference_as_percent_of_the_mean_size": 5.2, "mean_absolute_difference_in_changes_between_members_as_percent_of_their_mean_size": 36.0}, "HSE06, relaxed against HISS": {"on_each_member's_sign": {"agree": 2, "disagree": 0}, "on_each_pair's_order": {"agree": 1, "disagree": 0}, "mean_difference": 0.765, "mean_absolute_difference_as_percent_of_the_mean_size": 25.7, "mean_absolute_difference_in_changes_between_members_as_percent_of_their_mean_size": 4.0}}}, {"quantity": "the mean over sites of the trapped electrons' Kohn–Sham level, where it's the highest filled one, at charge −1, from the conduction edge, in eV", "methods_and_checks": ["Plane-wave PAW DFT, in periodic amorphous cells of 52 to 72 metal atoms that a learned potential quenched and r²SCAN relaxed. r²SCAN found the structures, and the hybrids are single points there. DD-PBE0 has 1/ε∞ of exact exchange, and HISS is a double range-separated hybrid. \"HSE06, relaxed\" is no single point, but has each structure converged again in HSE06. At each charge DFT relaxed starting structures about the site, and for a full shell that stayed there a learned potential proposed more. The lowest form at the site was taken, which needn't be the lowest in the cell. Where hops were searched, it then settled, step by step, into any lower minimum that it reaches with its electrons kept, either over less than 0.2 eV or, if that minimum is no hop away, by a way no higher than its lowest hop. Values are for the settled form unless they say otherwise. H was searched throughout one sphere, of radius 3.5 Å about an O, so its forms lie at different places. At +1 it's a hydroxyl. At −1 it was searched as H⁻ on metal, and separately as a hydroxyl beside two electrons that metals trap within 4.2 Å of the H, and a level takes the lower of those in each method unless it says otherwise. That second search mostly began by drawing two metals together as the O between them made way, or by making room for a lone pair on any Sn, Sb or Ge. It had no learned potential, hops or settling, so how fast its form arises is unknown, and charge 0 wasn't started from it. A formation energy has the Fermi level at the conduction edge, counts O from ½O₂ and H from ½H₂ at rest, and has Kumagai and Oba's correction for a charge's images. A level (q/q′) is the Fermi level at which those charges tie. Levels are counted from the same method's conduction edge in the perfect cell, with its atoms at rest, so a negative one is in the gap and a positive one in the band. A site that has no such form, as one that traps nothing, has no value. Two sites of a cell that give the same values, as where they lead to one form, count once. The methods share their sites, so they can agree on a difference that is only the sites' scatter, and the margin is only about one standard error of a difference. A random sample of defects was repeated, across some tens of amorphous oxides of In or Sn with various other cations. From each method's conduction edge, 136 levels lay on average 0.53 eV higher in r²SCAN than in the RPA with G₀W₀'s edge, and 0.38 higher in HSE06 (20 and 14% of G₀W₀'s gap). DD-PBE0's and HISS's differed from the RPA's by 2 and 4% of it (root mean squares), though their gaps are 19 and 23% wider. None of those was a one-electron level, or that of a hydroxyl's own search. Shallow forms may ionise in a larger cell. Nothing that this method gives for defects in this film has been checked against measurements. Against six measured amorphous oxides with Sn or Mg, HSE06's gaps were on average 31% too narrow, and HISS's and DD-PBE0's 12 and 15% off (root mean squares). What follows is of the same method in oxides of In, Ga and Zn alone. We found no measured thermodynamic level or formation energy of this defect in an amorphous film, so those and their trends with composition are unchecked. r²SCAN and HSE06 make H a shallow donor in crystalline ZnO, In₂O₃ and β-Ga₂O₃, as H or muonium is observed to be, while DD-PBE0 and HISS put its (+1/−1) level 0.3 eV under β-Ga₂O₃'s conduction edge. In dense amorphous InGaZnO₄ each method makes the lowest H⁺ stabler than the lowest H⁻ up to the conduction edge, in all eight cells, and in HSE06 no neutral atom was stable at any of 58 sites, as measured carriers and muons imply. A hydroxyl beside two trapped electrons, which was searched after that check, is stabler than the cell's lowest H⁺ at the edge in one of them in DD-PBE0 and HISS, and in none in r²SCAN or HSE06. With no bar set, H⁻'s filled level there (at the 50 or so sites where it stood out from the valence band) was on average 27% shallower in HSE06 than a measured state that grows with H but may be OH's, and 3 to 6% deeper in HISS and DD-PBE0. Five of hydrogen's harmonic wavenumbers in crystalline ZnO and In₂O₃ were 5.3% from measured ones in r²SCAN (root mean square, with the stretches' anharmonicity taken out), which just misses our bar of 5%. HSE06's gap of amorphous InGaZnO₄ is 21% under measured ones, and DD-PBE0's and HISS's are 8 to 9% over."], "members": [{"member": "Sn:Zn = 1:2, in cells of 154 atoms, cooled at 30 K/ps", "note": "Over 15 of 18 sites, with a standard error of about 0.09. It leaves out any site whose level is buried in the valence band in one of these methods, and so may be too shallow. At 7 of those 15 sites it rests on a form that is shallow in r²SCAN, with a filled level over the conduction edge or within 0.3 eV of it, and half or more of such forms ionised in a larger cell of an In–Ga–Zn oxide.", "r²SCAN": -0.32, "HSE06": -0.96, "DD-PBE0": -1.76, "HISS": -1.5, "HSE06, relaxed": -1.06}, {"member": "Al:Sn:Zn = 1:2:4, in cells of 165 atoms, cooled at 30 K/ps", "note": "Over 11 of 12 sites, with a standard error of about 0.08. It leaves out any site whose level is buried in the valence band in one of these methods, and so may be too shallow.", "r²SCAN": -0.82, "HSE06": -1.54, "DD-PBE0": -2.5, "HISS": -2.14, "HSE06, relaxed": -1.59}, {"member": "Ga:Sn:Zn = 1:2:4, in cells of 165 atoms, cooled at 30 K/ps", "note": "Over 9 of 12 sites, with a standard error of about 0.09. It leaves out any site whose level is buried in the valence band in one of these methods, and so may be too shallow.", "r²SCAN": -0.57, "HSE06": -1.27, "DD-PBE0": -2.12, "HISS": -1.85, "HSE06, relaxed": -1.32}], "agreement": {"margin": 0.13, "all methods": {"on_each_member's_sign": {"agree": 3, "disagree": 0}, "on_each_pair's_order": {"agree": 3, "disagree": 0}}, "HSE06 against r²SCAN": {"on_each_member's_sign": {"agree": 3, "disagree": 0}, "on_each_pair's_order": {"agree": 3, "disagree": 0}, "mean_difference": -0.687, "mean_absolute_difference_as_percent_of_the_mean_size": 120.5, "mean_absolute_difference_in_changes_between_members_as_percent_of_their_mean_size": 16.0}, "DD-PBE0 against r²SCAN": {"on_each_member's_sign": {"agree": 3, "disagree": 0}, "on_each_pair's_order": {"agree": 3, "disagree": 0}, "mean_difference": -1.56, "mean_absolute_difference_as_percent_of_the_mean_size": 273.1, "mean_absolute_difference_in_changes_between_members_as_percent_of_their_mean_size": 48.0}, "HISS against r²SCAN": {"on_each_member's_sign": {"agree": 3, "disagree": 0}, "on_each_pair's_order": {"agree": 3, "disagree": 0}, "mean_difference": -1.26, "mean_absolute_difference_as_percent_of_the_mean_size": 221.1, "mean_absolute_difference_in_changes_between_members_as_percent_of_their_mean_size": 28.0}, "HSE06, relaxed against r²SCAN": {"on_each_member's_sign": {"agree": 3, "disagree": 0}, "on_each_pair's_order": {"agree": 3, "disagree": 0}, "mean_difference": -0.753, "mean_absolute_difference_as_percent_of_the_mean_size": 132.2, "mean_absolute_difference_in_changes_between_members_as_percent_of_their_mean_size": 6.0}}}, {"quantity": "the mean over sites of the level (+1/−1) from the conduction edge with H⁻ alone at −1, in eV", "methods_and_checks": ["Plane-wave PAW DFT, in periodic amorphous cells of 52 to 72 metal atoms that a learned potential quenched and r²SCAN relaxed. r²SCAN found the structures, and the hybrids are single points there. DD-PBE0 has 1/ε∞ of exact exchange, and HISS is a double range-separated hybrid. \"HSE06, relaxed\" is no single point, but has each structure converged again in HSE06. At each charge DFT relaxed starting structures about the site, and for a full shell that stayed there a learned potential proposed more. The lowest form at the site was taken, which needn't be the lowest in the cell. Where hops were searched, it then settled, step by step, into any lower minimum that it reaches with its electrons kept, either over less than 0.2 eV or, if that minimum is no hop away, by a way no higher than its lowest hop. Values are for the settled form unless they say otherwise. H was searched throughout one sphere, of radius 3.5 Å about an O, so its forms lie at different places. At +1 it's a hydroxyl. At −1 it was searched as H⁻ on metal, and separately as a hydroxyl beside two electrons that metals trap within 4.2 Å of the H, and a level takes the lower of those in each method unless it says otherwise. That second search mostly began by drawing two metals together as the O between them made way, or by making room for a lone pair on any Sn, Sb or Ge. It had no learned potential, hops or settling, so how fast its form arises is unknown, and charge 0 wasn't started from it. A formation energy has the Fermi level at the conduction edge, counts O from ½O₂ and H from ½H₂ at rest, and has Kumagai and Oba's correction for a charge's images. A level (q/q′) is the Fermi level at which those charges tie. Levels are counted from the same method's conduction edge in the perfect cell, with its atoms at rest, so a negative one is in the gap and a positive one in the band. A site that has no such form, as one that traps nothing, has no value. Two sites of a cell that give the same values, as where they lead to one form, count once. The methods share their sites, so they can agree on a difference that is only the sites' scatter, and the margin is only about one standard error of a difference. A random sample of defects was repeated, across some tens of amorphous oxides of In or Sn with various other cations. From each method's conduction edge, 136 levels lay on average 0.53 eV higher in r²SCAN than in the RPA with G₀W₀'s edge, and 0.38 higher in HSE06 (20 and 14% of G₀W₀'s gap). DD-PBE0's and HISS's differed from the RPA's by 2 and 4% of it (root mean squares), though their gaps are 19 and 23% wider. None of those was a one-electron level, or that of a hydroxyl's own search. Shallow forms may ionise in a larger cell. Nothing that this method gives for defects in this film has been checked against measurements. Against six measured amorphous oxides with Sn or Mg, HSE06's gaps were on average 31% too narrow, and HISS's and DD-PBE0's 12 and 15% off (root mean squares). What follows is of the same method in oxides of In, Ga and Zn alone. We found no measured thermodynamic level or formation energy of this defect in an amorphous film, so those and their trends with composition are unchecked. r²SCAN and HSE06 make H a shallow donor in crystalline ZnO, In₂O₃ and β-Ga₂O₃, as H or muonium is observed to be, while DD-PBE0 and HISS put its (+1/−1) level 0.3 eV under β-Ga₂O₃'s conduction edge. In dense amorphous InGaZnO₄ each method makes the lowest H⁺ stabler than the lowest H⁻ up to the conduction edge, in all eight cells, and in HSE06 no neutral atom was stable at any of 58 sites, as measured carriers and muons imply. A hydroxyl beside two trapped electrons, which was searched after that check, is stabler than the cell's lowest H⁺ at the edge in one of them in DD-PBE0 and HISS, and in none in r²SCAN or HSE06. With no bar set, H⁻'s filled level there (at the 50 or so sites where it stood out from the valence band) was on average 27% shallower in HSE06 than a measured state that grows with H but may be OH's, and 3 to 6% deeper in HISS and DD-PBE0. Five of hydrogen's harmonic wavenumbers in crystalline ZnO and In₂O₃ were 5.3% from measured ones in r²SCAN (root mean square, with the stretches' anharmonicity taken out), which just misses our bar of 5%. HSE06's gap of amorphous InGaZnO₄ is 21% under measured ones, and DD-PBE0's and HISS's are 8 to 9% over."], "members": [{"member": "Sn:Zn = 1:2, in cells of 154 atoms, cooled at 30 K/ps", "note": "Over 18 of 18 sites, with a standard error of about 0.06. At 1 of those 18 sites it rests on a form that is shallow in r²SCAN, with a filled level over the conduction edge or within 0.3 eV of it, and half or more of such forms ionised in a larger cell of an In–Ga–Zn oxide.", "r²SCAN": 1.02, "HSE06": 0.88, "DD-PBE0": 0.5, "HISS": 0.53, "HSE06, relaxed": 0.83}, {"member": "Al:Sn:Zn = 1:2:4, in cells of 165 atoms, cooled at 30 K/ps", "note": "Over 12 of 12 sites, with a standard error of about 0.06.", "r²SCAN": 0.81, "HSE06": 0.65, "DD-PBE0": 0.21, "HISS": 0.31, "HSE06, relaxed": 0.6}, {"member": "Ga:Sn:Zn = 1:2:4, in cells of 165 atoms, cooled at 30 K/ps", "note": "Over 12 of 12 sites, with a standard error of about 0.05.", "r²SCAN": 1.06, "HSE06": 0.89, "DD-PBE0": 0.49, "HISS": 0.52, "HSE06, relaxed": 0.85}], "agreement": {"margin": 0.09, "all methods": {"on_each_member's_sign": {"agree": 3, "disagree": 0}, "on_each_pair's_order": {"agree": 2, "disagree": 0, "too_close_to_tell": 1}}, "HSE06 against r²SCAN": {"on_each_member's_sign": {"agree": 3, "disagree": 0}, "on_each_pair's_order": {"agree": 2, "disagree": 0, "too_close_to_tell": 1}, "mean_difference": -0.157, "mean_absolute_difference_as_percent_of_the_mean_size": 16.3, "mean_absolute_difference_in_changes_between_members_as_percent_of_their_mean_size": 12.0}, "DD-PBE0 against r²SCAN": {"on_each_member's_sign": {"agree": 3, "disagree": 0}, "on_each_pair's_order": {"agree": 2, "disagree": 0, "too_close_to_tell": 1}, "mean_difference": -0.563, "mean_absolute_difference_as_percent_of_the_mean_size": 58.5, "mean_absolute_difference_in_changes_between_members_as_percent_of_their_mean_size": 32.0}, "HISS against r²SCAN": {"on_each_member's_sign": {"agree": 3, "disagree": 0}, "on_each_pair's_order": {"agree": 2, "disagree": 0, "too_close_to_tell": 1}, "mean_difference": -0.51, "mean_absolute_difference_as_percent_of_the_mean_size": 52.9, "mean_absolute_difference_in_changes_between_members_as_percent_of_their_mean_size": 20.0}, "HSE06, relaxed against r²SCAN": {"on_each_member's_sign": {"agree": 3, "disagree": 0}, "on_each_pair's_order": {"agree": 2, "disagree": 0, "too_close_to_tell": 1}, "mean_difference": -0.203, "mean_absolute_difference_as_percent_of_the_mean_size": 21.1, "mean_absolute_difference_in_changes_between_members_as_percent_of_their_mean_size": 8.0}}}, {"quantity": "the mean over sites of the formation energy at charge −1 with H⁻ alone, in eV", "methods_and_checks": ["Plane-wave PAW DFT, in periodic amorphous cells of 52 to 72 metal atoms that a learned potential quenched and r²SCAN relaxed. r²SCAN found the structures, and the hybrids are single points there. DD-PBE0 has 1/ε∞ of exact exchange, and HISS is a double range-separated hybrid. \"HSE06, relaxed\" is no single point, but has each structure converged again in HSE06. At each charge DFT relaxed starting structures about the site, and for a full shell that stayed there a learned potential proposed more. The lowest form at the site was taken, which needn't be the lowest in the cell. Where hops were searched, it then settled, step by step, into any lower minimum that it reaches with its electrons kept, either over less than 0.2 eV or, if that minimum is no hop away, by a way no higher than its lowest hop. Values are for the settled form unless they say otherwise. H was searched throughout one sphere, of radius 3.5 Å about an O, so its forms lie at different places. At +1 it's a hydroxyl. At −1 it was searched as H⁻ on metal, and separately as a hydroxyl beside two electrons that metals trap within 4.2 Å of the H, and a level takes the lower of those in each method unless it says otherwise. That second search mostly began by drawing two metals together as the O between them made way, or by making room for a lone pair on any Sn, Sb or Ge. It had no learned potential, hops or settling, so how fast its form arises is unknown, and charge 0 wasn't started from it. A formation energy has the Fermi level at the conduction edge, counts O from ½O₂ and H from ½H₂ at rest, and has Kumagai and Oba's correction for a charge's images. A level (q/q′) is the Fermi level at which those charges tie. Levels are counted from the same method's conduction edge in the perfect cell, with its atoms at rest, so a negative one is in the gap and a positive one in the band. A site that has no such form, as one that traps nothing, has no value. Two sites of a cell that give the same values, as where they lead to one form, count once. The methods share their sites, so they can agree on a difference that is only the sites' scatter, and the margin is only about one standard error of a difference. A random sample of defects was repeated, across some tens of amorphous oxides of In or Sn with various other cations. From each method's conduction edge, 136 levels lay on average 0.53 eV higher in r²SCAN than in the RPA with G₀W₀'s edge, and 0.38 higher in HSE06 (20 and 14% of G₀W₀'s gap). DD-PBE0's and HISS's differed from the RPA's by 2 and 4% of it (root mean squares), though their gaps are 19 and 23% wider. None of those was a one-electron level, or that of a hydroxyl's own search. Shallow forms may ionise in a larger cell. Nothing that this method gives for defects in this film has been checked against measurements. Against six measured amorphous oxides with Sn or Mg, HSE06's gaps were on average 31% too narrow, and HISS's and DD-PBE0's 12 and 15% off (root mean squares). What follows is of the same method in oxides of In, Ga and Zn alone. We found no measured thermodynamic level or formation energy of this defect in an amorphous film, so those and their trends with composition are unchecked. r²SCAN and HSE06 make H a shallow donor in crystalline ZnO, In₂O₃ and β-Ga₂O₃, as H or muonium is observed to be, while DD-PBE0 and HISS put its (+1/−1) level 0.3 eV under β-Ga₂O₃'s conduction edge. In dense amorphous InGaZnO₄ each method makes the lowest H⁺ stabler than the lowest H⁻ up to the conduction edge, in all eight cells, and in HSE06 no neutral atom was stable at any of 58 sites, as measured carriers and muons imply. A hydroxyl beside two trapped electrons, which was searched after that check, is stabler than the cell's lowest H⁺ at the edge in one of them in DD-PBE0 and HISS, and in none in r²SCAN or HSE06. With no bar set, H⁻'s filled level there (at the 50 or so sites where it stood out from the valence band) was on average 27% shallower in HSE06 than a measured state that grows with H but may be OH's, and 3 to 6% deeper in HISS and DD-PBE0. Five of hydrogen's harmonic wavenumbers in crystalline ZnO and In₂O₃ were 5.3% from measured ones in r²SCAN (root mean square, with the stretches' anharmonicity taken out), which just misses our bar of 5%. HSE06's gap of amorphous InGaZnO₄ is 21% under measured ones, and DD-PBE0's and HISS's are 8 to 9% over."], "members": [{"member": "Sn:Zn = 1:2, in cells of 154 atoms, cooled at 30 K/ps", "note": "Over 18 of 18 sites, with a standard error of about 0.09. At 1 of those 18 sites it rests on a form that is shallow in r²SCAN, with a filled level over the conduction edge or within 0.3 eV of it, and half or more of such forms ionised in a larger cell of an In–Ga–Zn oxide.", "r²SCAN": 1.12, "HSE06": 0.99, "DD-PBE0": 0.61, "HISS": 0.6, "HSE06, relaxed": 0.94}, {"member": "Al:Sn:Zn = 1:2:4, in cells of 165 atoms, cooled at 30 K/ps", "note": "Over 12 of 12 sites, with a standard error of about 0.11.", "r²SCAN": 0.91, "HSE06": 0.77, "DD-PBE0": 0.3, "HISS": 0.36, "HSE06, relaxed": 0.72}, {"member": "Ga:Sn:Zn = 1:2:4, in cells of 165 atoms, cooled at 30 K/ps", "note": "Over 12 of 12 sites, with a standard error of about 0.09.", "r²SCAN": 1.19, "HSE06": 1.01, "DD-PBE0": 0.59, "HISS": 0.55, "HSE06, relaxed": 0.97}], "agreement": {"margin": 0.16, "all methods": {"on_each_member's_sign": {"agree": 3, "disagree": 0}, "on_each_pair's_order": {"agree": 2, "disagree": 0, "too_close_to_tell": 1}}, "HSE06 against r²SCAN": {"on_each_member's_sign": {"agree": 3, "disagree": 0}, "on_each_pair's_order": {"agree": 2, "disagree": 0, "too_close_to_tell": 1}, "mean_difference": -0.15, "mean_absolute_difference_as_percent_of_the_mean_size": 14.0, "mean_absolute_difference_in_changes_between_members_as_percent_of_their_mean_size": 17.9}, "DD-PBE0 against r²SCAN": {"on_each_member's_sign": {"agree": 3, "disagree": 0}, "on_each_pair's_order": {"agree": 2, "disagree": 0, "too_close_to_tell": 1}, "mean_difference": -0.573, "mean_absolute_difference_as_percent_of_the_mean_size": 53.4, "mean_absolute_difference_in_changes_between_members_as_percent_of_their_mean_size": 35.7}, "HISS against r²SCAN": {"on_each_member's_sign": {"agree": 3, "disagree": 0}, "on_each_pair's_order": {"agree": 2, "disagree": 0, "too_close_to_tell": 1}, "mean_difference": -0.57, "mean_absolute_difference_as_percent_of_the_mean_size": 53.1, "mean_absolute_difference_in_changes_between_members_as_percent_of_their_mean_size": 42.9}, "HSE06, relaxed against r²SCAN": {"on_each_member's_sign": {"agree": 3, "disagree": 0}, "on_each_pair's_order": {"agree": 2, "disagree": 0, "too_close_to_tell": 1}, "mean_difference": -0.197, "mean_absolute_difference_as_percent_of_the_mean_size": 18.3, "mean_absolute_difference_in_changes_between_members_as_percent_of_their_mean_size": 14.3}}}, {"quantity": "the mean over sites of the energy at charge −1 of the hydroxyl beside trapped electrons, over H⁻'s, in eV", "methods_and_checks": ["Plane-wave PAW DFT, in periodic amorphous cells of 52 to 72 metal atoms that a learned potential quenched and r²SCAN relaxed. r²SCAN found the structures, and the hybrids are single points there. DD-PBE0 has 1/ε∞ of exact exchange, and HISS is a double range-separated hybrid. \"HSE06, relaxed\" is no single point, but has each structure converged again in HSE06. At each charge DFT relaxed starting structures about the site, and for a full shell that stayed there a learned potential proposed more. The lowest form at the site was taken, which needn't be the lowest in the cell. Where hops were searched, it then settled, step by step, into any lower minimum that it reaches with its electrons kept, either over less than 0.2 eV or, if that minimum is no hop away, by a way no higher than its lowest hop. Values are for the settled form unless they say otherwise. H was searched throughout one sphere, of radius 3.5 Å about an O, so its forms lie at different places. At +1 it's a hydroxyl. At −1 it was searched as H⁻ on metal, and separately as a hydroxyl beside two electrons that metals trap within 4.2 Å of the H, and a level takes the lower of those in each method unless it says otherwise. That second search mostly began by drawing two metals together as the O between them made way, or by making room for a lone pair on any Sn, Sb or Ge. It had no learned potential, hops or settling, so how fast its form arises is unknown, and charge 0 wasn't started from it. A formation energy has the Fermi level at the conduction edge, counts O from ½O₂ and H from ½H₂ at rest, and has Kumagai and Oba's correction for a charge's images. A level (q/q′) is the Fermi level at which those charges tie. Levels are counted from the same method's conduction edge in the perfect cell, with its atoms at rest, so a negative one is in the gap and a positive one in the band. A site that has no such form, as one that traps nothing, has no value. Two sites of a cell that give the same values, as where they lead to one form, count once. The methods share their sites, so they can agree on a difference that is only the sites' scatter, and the margin is only about one standard error of a difference. A random sample of defects was repeated, across some tens of amorphous oxides of In or Sn with various other cations. From each method's conduction edge, 136 levels lay on average 0.53 eV higher in r²SCAN than in the RPA with G₀W₀'s edge, and 0.38 higher in HSE06 (20 and 14% of G₀W₀'s gap). DD-PBE0's and HISS's differed from the RPA's by 2 and 4% of it (root mean squares), though their gaps are 19 and 23% wider. None of those was a one-electron level, or that of a hydroxyl's own search. Shallow forms may ionise in a larger cell. Nothing that this method gives for defects in this film has been checked against measurements. Against six measured amorphous oxides with Sn or Mg, HSE06's gaps were on average 31% too narrow, and HISS's and DD-PBE0's 12 and 15% off (root mean squares). What follows is of the same method in oxides of In, Ga and Zn alone. We found no measured thermodynamic level or formation energy of this defect in an amorphous film, so those and their trends with composition are unchecked. r²SCAN and HSE06 make H a shallow donor in crystalline ZnO, In₂O₃ and β-Ga₂O₃, as H or muonium is observed to be, while DD-PBE0 and HISS put its (+1/−1) level 0.3 eV under β-Ga₂O₃'s conduction edge. In dense amorphous InGaZnO₄ each method makes the lowest H⁺ stabler than the lowest H⁻ up to the conduction edge, in all eight cells, and in HSE06 no neutral atom was stable at any of 58 sites, as measured carriers and muons imply. A hydroxyl beside two trapped electrons, which was searched after that check, is stabler than the cell's lowest H⁺ at the edge in one of them in DD-PBE0 and HISS, and in none in r²SCAN or HSE06. With no bar set, H⁻'s filled level there (at the 50 or so sites where it stood out from the valence band) was on average 27% shallower in HSE06 than a measured state that grows with H but may be OH's, and 3 to 6% deeper in HISS and DD-PBE0. Five of hydrogen's harmonic wavenumbers in crystalline ZnO and In₂O₃ were 5.3% from measured ones in r²SCAN (root mean square, with the stretches' anharmonicity taken out), which just misses our bar of 5%. HSE06's gap of amorphous InGaZnO₄ is 21% under measured ones, and DD-PBE0's and HISS's are 8 to 9% over."], "members": [{"member": "Sn:Zn = 1:2, in cells of 154 atoms, cooled at 30 K/ps", "note": "Over 15 of 18 sites, with a standard error of about 0.09. At 7 of those 15 sites it rests on a form that is shallow in r²SCAN, with a filled level over the conduction edge or within 0.3 eV of it, and half or more of such forms ionised in a larger cell of an In–Ga–Zn oxide.", "r²SCAN": -0.61, "HSE06": -0.69, "DD-PBE0": -0.68, "HISS": -0.58, "HSE06, relaxed": -0.7}, {"member": "Al:Sn:Zn = 1:2:4, in cells of 165 atoms, cooled at 30 K/ps", "note": "Over 12 of 12 sites, with a standard error of about 0.11.", "r²SCAN": -0.77, "HSE06": -0.87, "DD-PBE0": -0.85, "HISS": -0.8, "HSE06, relaxed": -0.87}, {"member": "Ga:Sn:Zn = 1:2:4, in cells of 165 atoms, cooled at 30 K/ps", "note": "Over 11 of 12 sites, with a standard error of about 0.10.", "r²SCAN": -1.1, "HSE06": -1.2, "DD-PBE0": -1.18, "HISS": -1.1, "HSE06, relaxed": -1.2}], "agreement": {"margin": 0.15, "all methods": {"on_each_member's_sign": {"agree": 3, "disagree": 0}, "on_each_pair's_order": {"agree": 3, "disagree": 0}}, "HSE06 against r²SCAN": {"on_each_member's_sign": {"agree": 3, "disagree": 0}, "on_each_pair's_order": {"agree": 3, "disagree": 0}, "mean_difference": -0.0933, "mean_absolute_difference_as_percent_of_the_mean_size": 11.3, "mean_absolute_difference_in_changes_between_members_as_percent_of_their_mean_size": 4.1}, "DD-PBE0 against r²SCAN": {"on_each_member's_sign": {"agree": 3, "disagree": 0}, "on_each_pair's_order": {"agree": 3, "disagree": 0}, "mean_difference": -0.0767, "mean_absolute_difference_as_percent_of_the_mean_size": 9.3, "mean_absolute_difference_in_changes_between_members_as_percent_of_their_mean_size": 2.0}, "HISS against r²SCAN": {"on_each_member's_sign": {"agree": 3, "disagree": 0}, "on_each_pair's_order": {"agree": 3, "disagree": 0}, "mean_difference": 0.0, "mean_absolute_difference_as_percent_of_the_mean_size": 2.4, "mean_absolute_difference_in_changes_between_members_as_percent_of_their_mean_size": 12.2}, "HSE06, relaxed against r²SCAN": {"on_each_member's_sign": {"agree": 3, "disagree": 0}, "on_each_pair's_order": {"agree": 3, "disagree": 0}, "mean_difference": -0.0967, "mean_absolute_difference_as_percent_of_the_mean_size": 11.7, "mean_absolute_difference_in_changes_between_members_as_percent_of_their_mean_size": 2.0}}}, {"quantity": "the mean over sites of the barrier of the lowest hop found at charge −1 (H moves among the metals), in eV", "methods_and_checks": ["Plane-wave PAW DFT, in periodic amorphous cells of 52 to 72 metal atoms that a learned potential quenched and r²SCAN relaxed. r²SCAN found the structures, and the hybrids are single points there. DD-PBE0 has 1/ε∞ of exact exchange, and HISS is a double range-separated hybrid. \"HSE06, relaxed\" is no single point, but has each structure converged again in HSE06. At each charge DFT relaxed starting structures about the site, and for a full shell that stayed there a learned potential proposed more. The lowest form at the site was taken, which needn't be the lowest in the cell. Where hops were searched, it then settled, step by step, into any lower minimum that it reaches with its electrons kept, either over less than 0.2 eV or, if that minimum is no hop away, by a way no higher than its lowest hop. Values are for the settled form unless they say otherwise. H was searched throughout one sphere, of radius 3.5 Å about an O, so its forms lie at different places. At +1 it's a hydroxyl. At −1 it was searched as H⁻ on metal, and separately as a hydroxyl beside two electrons that metals trap within 4.2 Å of the H, and a level takes the lower of those in each method unless it says otherwise. That second search mostly began by drawing two metals together as the O between them made way, or by making room for a lone pair on any Sn, Sb or Ge. It had no learned potential, hops or settling, so how fast its form arises is unknown, and charge 0 wasn't started from it. A hop moves an O or H by over 1.5 Å to another site, or changes what an H is bonded to. It keeps any trapped electrons at every minimum and saddle on its way, and in r²SCAN has a barrier back of at least 0.15 eV. Its barrier is r²SCAN's highest saddle over the start, with no zero-point energy or correction for images. Where it has several, those within 0.1 eV of that one were tested too, and some lower ones, as where its prefactor is large. Its rate adds the waiting time over any of them that lengthens the wait by a quarter or more in some method. An untested one may still be the slowest. A rate is along that one way, and counts no time in any minimum but the start. A hop's end may fall further. A single hop may be undone, so these aren't the activation energies of diffusion. A hop is a site's lowest of its sort in r²SCAN, even where the defect would sooner ionise. A site has no value where none of that sort was converged, and may have none where its search suggests a lower one, so those that have one needn't be typical. Nor has it one in a method in which the hop is shallow, with a filled level at its start or a counted saddle over the conduction edge or within 0.3 eV of it. Two sites of a cell that give the same values, as where they lead to one form, count once. The methods share their sites, so they can agree on a difference that is only the sites' scatter, and the margin is only about one standard error of a difference. A random sample of defects was repeated, across some tens of amorphous oxides of In or Sn with various other cations. Against the RPA at the same structures, 227 barriers differed by 14% of their mean in r²SCAN, 8% in HSE06, 7% in DD-PBE0 and 18% in HISS (root mean squares). On average r²SCAN's were 7% lower, and HISS's 7% higher. The following tests are of the same methods in amorphous In–Ga–Zn oxides, and not in this film. Converged again in cells eight times as large, in r²SCAN at the lower cutoff, 61 barriers moved by 0.10 eV (root mean square; 12% of their mean), and most where the defect rearranges the film widely. Nine more had saddles whose filled level lay over r²SCAN's conduction edge or within 0.3 eV of it, and at least four of those ionised. Even with their electrons kept at the defect, the nine fell by 25% on average (17% in HSE06 at those structures), and two by over 75%. Nothing that this method gives for defects in this film has been checked against measurements. Against six measured amorphous oxides with Sn or Mg, HSE06's gaps were on average 31% too narrow, and HISS's and DD-PBE0's 12 and 15% off (root mean squares). What follows is of the same method in oxides of In, Ga and Zn alone. We found no measurement of single hops in a film, or of H⁻'s, so only H⁺'s long-range diffusion was tested. For H⁺ in crystalline In₂O₃, HSE06's diffusivity at 450 °C was 6 times the measured one, within our bar of 30 times, but its activation energy was 44% (0.21 eV) too high, which misses our bar of 25%. In amorphous InGaZnO₄, HSE06's diffusivity (a geometric mean of eight cells) was off from four measured ones by a factor of 12 (from the logarithms' root mean square), within the bar of 30, being about 12 times too low at 100 °C and 19 times too high at 400. Its activation energy was 54% (0.44 eV) over the slope through those four, which misses the bar of 25%, and the other methods' were 46 to 68% over. The search was widened after the first comparison, in which HSE06 had a factor of 14 and 61%. The four are from one study, by way of a later paper's figure, of films rich in H whose ratio we took to be 1:1:1, and don't lie on one line: deuterium's slope up to 200 °C is 0.89 eV, and H's from 300 °C is 1.29. In crystalline ZnO, where we set no bar as measured slopes disagree, HSE06's diffusivity at 300 °C was about 85 times two measured ones, which traps may lower. Models of films' anneals and transistors' drift that were built on like calculations have missed their tests against measurements."], "members": [{"member": "Sn:Zn = 1:2, in cells of 154 atoms, cooled at 30 K/ps", "note": "Over 15 of 18 sites, with a standard error of about 0.10. In r²SCAN the defect would probably ionise first at 3 of them.", "r²SCAN": 0.94, "HSE06": 0.97, "DD-PBE0": 0.98, "HISS": 1.07, "HSE06, relaxed": 0.97}, {"member": "Al:Sn:Zn = 1:2:4, in cells of 165 atoms, cooled at 30 K/ps", "note": "Over 11 of 12 sites, with a standard error of about 0.12. In r²SCAN the defect would probably ionise first at 1 of them.", "r²SCAN": 0.68, "HSE06": 0.69, "DD-PBE0": 0.7, "HISS": 0.73, "HSE06, relaxed": 0.69}, {"member": "Ga:Sn:Zn = 1:2:4, in cells of 165 atoms, cooled at 30 K/ps", "note": "Over 12 of 12 sites, with a standard error of about 0.12.", "r²SCAN": 0.77, "HSE06": 0.84, "DD-PBE0": 0.86, "HISS": 0.99, "HSE06, relaxed": 0.83}], "agreement": {"margin": 0.17, "all methods": {"on_each_member's_sign": {"agree": 3, "disagree": 0}, "on_each_pair's_order": {"agree": 1, "disagree": 0, "too_close_to_tell": 2}}, "HSE06 against r²SCAN": {"on_each_member's_sign": {"agree": 3, "disagree": 0}, "on_each_pair's_order": {"agree": 1, "disagree": 0, "too_close_to_tell": 2}, "mean_difference": 0.0367, "mean_absolute_difference_as_percent_of_the_mean_size": 4.6, "mean_absolute_difference_in_changes_between_members_as_percent_of_their_mean_size": 23.1}, "DD-PBE0 against r²SCAN": {"on_each_member's_sign": {"agree": 3, "disagree": 0}, "on_each_pair's_order": {"agree": 1, "disagree": 0, "too_close_to_tell": 2}, "mean_difference": 0.05, "mean_absolute_difference_as_percent_of_the_mean_size": 6.3, "mean_absolute_difference_in_changes_between_members_as_percent_of_their_mean_size": 26.9}, "HISS against r²SCAN": {"on_each_member's_sign": {"agree": 3, "disagree": 0}, "on_each_pair's_order": {"agree": 1, "disagree": 0, "too_close_to_tell": 2}, "mean_difference": 0.133, "mean_absolute_difference_as_percent_of_the_mean_size": 16.7, "mean_absolute_difference_in_changes_between_members_as_percent_of_their_mean_size": 65.4}, "HSE06, relaxed against r²SCAN": {"on_each_member's_sign": {"agree": 3, "disagree": 0}, "on_each_pair's_order": {"agree": 1, "disagree": 0, "too_close_to_tell": 2}, "mean_difference": 0.0333, "mean_absolute_difference_as_percent_of_the_mean_size": 4.2, "mean_absolute_difference_in_changes_between_members_as_percent_of_their_mean_size": 19.2}}}, {"quantity": "the mean over sites of log10 of the rate per second of the lowest hop found at charge −1 (H moves among the metals), at 400 °C", "methods_and_checks": ["Plane-wave PAW DFT, in periodic amorphous cells of 52 to 72 metal atoms that a learned potential quenched and r²SCAN relaxed. r²SCAN found the structures, and the hybrids are single points there. DD-PBE0 has 1/ε∞ of exact exchange, and HISS is a double range-separated hybrid. \"HSE06, relaxed\" is no single point, but has each structure converged again in HSE06. At each charge DFT relaxed starting structures about the site, and for a full shell that stayed there a learned potential proposed more. The lowest form at the site was taken, which needn't be the lowest in the cell. Where hops were searched, it then settled, step by step, into any lower minimum that it reaches with its electrons kept, either over less than 0.2 eV or, if that minimum is no hop away, by a way no higher than its lowest hop. Values are for the settled form unless they say otherwise. H was searched throughout one sphere, of radius 3.5 Å about an O, so its forms lie at different places. At +1 it's a hydroxyl. At −1 it was searched as H⁻ on metal, and separately as a hydroxyl beside two electrons that metals trap within 4.2 Å of the H, and a level takes the lower of those in each method unless it says otherwise. That second search mostly began by drawing two metals together as the O between them made way, or by making room for a lone pair on any Sn, Sb or Ge. It had no learned potential, hops or settling, so how fast its form arises is unknown, and charge 0 wasn't started from it. A hop moves an O or H by over 1.5 Å to another site, or changes what an H is bonded to. It keeps any trapped electrons at every minimum and saddle on its way, and in r²SCAN has a barrier back of at least 0.15 eV. Its barrier is r²SCAN's highest saddle over the start, with no zero-point energy or correction for images. Where it has several, those within 0.1 eV of that one were tested too, and some lower ones, as where its prefactor is large. Its rate adds the waiting time over any of them that lengthens the wait by a quarter or more in some method. An untested one may still be the slowest. A rate is along that one way, and counts no time in any minimum but the start. A hop's end may fall further. A single hop may be undone, so these aren't the activation energies of diffusion. A hop is a site's lowest of its sort in r²SCAN, even where the defect would sooner ionise. A site has no value where none of that sort was converged, and may have none where its search suggests a lower one, so those that have one needn't be typical. Nor has it one in a method in which the hop is shallow, with a filled level at its start or a counted saddle over the conduction edge or within 0.3 eV of it. Rates are from harmonic transition-state theory with quantum modes and no thermal expansion, times Skodje and Truhlar's tunnelling factor for a parabolic barrier. A prefactor is one saddle's rate divided by exp(−barrier/kT), so it includes the zero-point energy, which the barrier leaves out. Every method's rate has r²SCAN's prefactor, in which any other mode within 15 cm⁻¹ of zero counts as 15. Two sites of a cell that give the same values, as where they lead to one form, count once. The methods share their sites, so they can agree on a difference that is only the sites' scatter, and the margin is only about one standard error of a difference. A random sample of defects was repeated, across some tens of amorphous oxides of In or Sn with various other cations. Against the RPA at the same structures, 227 barriers differed by 14% of their mean in r²SCAN, 8% in HSE06, 7% in DD-PBE0 and 18% in HISS (root mean squares). On average r²SCAN's were 7% lower, and HISS's 7% higher. The following tests are of the same methods in amorphous In–Ga–Zn oxides, and not in this film. Converged again in cells eight times as large, in r²SCAN at the lower cutoff, 61 barriers moved by 0.10 eV (root mean square; 12% of their mean), and most where the defect rearranges the film widely. Nine more had saddles whose filled level lay over r²SCAN's conduction edge or within 0.3 eV of it, and at least four of those ionised. Even with their electrons kept at the defect, the nine fell by 25% on average (17% in HSE06 at those structures), and two by over 75%. Nothing that this method gives for defects in this film has been checked against measurements. Against six measured amorphous oxides with Sn or Mg, HSE06's gaps were on average 31% too narrow, and HISS's and DD-PBE0's 12 and 15% off (root mean squares). What follows is of the same method in oxides of In, Ga and Zn alone. We found no measurement of single hops in a film, or of H⁻'s, so only H⁺'s long-range diffusion was tested. For H⁺ in crystalline In₂O₃, HSE06's diffusivity at 450 °C was 6 times the measured one, within our bar of 30 times, but its activation energy was 44% (0.21 eV) too high, which misses our bar of 25%. In amorphous InGaZnO₄, HSE06's diffusivity (a geometric mean of eight cells) was off from four measured ones by a factor of 12 (from the logarithms' root mean square), within the bar of 30, being about 12 times too low at 100 °C and 19 times too high at 400. Its activation energy was 54% (0.44 eV) over the slope through those four, which misses the bar of 25%, and the other methods' were 46 to 68% over. The search was widened after the first comparison, in which HSE06 had a factor of 14 and 61%. The four are from one study, by way of a later paper's figure, of films rich in H whose ratio we took to be 1:1:1, and don't lie on one line: deuterium's slope up to 200 °C is 0.89 eV, and H's from 300 °C is 1.29. In crystalline ZnO, where we set no bar as measured slopes disagree, HSE06's diffusivity at 300 °C was about 85 times two measured ones, which traps may lower. Models of films' anneals and transistors' drift that were built on like calculations have missed their tests against measurements."], "members": [{"member": "Sn:Zn = 1:2, in cells of 154 atoms, cooled at 30 K/ps", "note": "Over 15 of 18 sites, with a standard error of about 0.78. In r²SCAN the defect would probably ionise first at 3 of them.", "r²SCAN": 6.3, "HSE06": 6.0, "DD-PBE0": 6.0, "HISS": 5.3, "HSE06, relaxed": 6.0}, {"member": "Al:Sn:Zn = 1:2:4, in cells of 165 atoms, cooled at 30 K/ps", "note": "Over 11 of 12 sites, with a standard error of about 0.75. In r²SCAN the defect would probably ionise first at 1 of them. At 1 of the 12 sites the hop is too fast for the theory in some method, and the mean takes its formula's rate all the same, up to kT/h.", "r²SCAN": 8.0, "HSE06": 7.9, "DD-PBE0": 7.8, "HISS": 7.6, "HSE06, relaxed": 7.9}, {"member": "Ga:Sn:Zn = 1:2:4, in cells of 165 atoms, cooled at 30 K/ps", "note": "Over 12 of 12 sites, with a standard error of about 0.81.", "r²SCAN": 7.9, "HSE06": 7.5, "DD-PBE0": 7.3, "HISS": 6.3, "HSE06, relaxed": 7.5}], "agreement": {"margin": 1.14, "all methods": {"on_each_member's_sign": {"agree": 3, "disagree": 0}, "on_each_pair's_order": {"agree": 1, "disagree": 0, "too_close_to_tell": 2}}, "HSE06 against r²SCAN": {"on_each_member's_sign": {"agree": 3, "disagree": 0}, "on_each_pair's_order": {"agree": 2, "disagree": 0, "too_close_to_tell": 1}, "mean_difference": -0.267, "mean_absolute_difference_as_percent_of_the_mean_size": 3.6, "mean_absolute_difference_in_changes_between_members_as_percent_of_their_mean_size": null}, "DD-PBE0 against r²SCAN": {"on_each_member's_sign": {"agree": 3, "disagree": 0}, "on_each_pair's_order": {"agree": 2, "disagree": 0, "too_close_to_tell": 1}, "mean_difference": -0.367, "mean_absolute_difference_as_percent_of_the_mean_size": 5.0, "mean_absolute_difference_in_changes_between_members_as_percent_of_their_mean_size": null}, "HISS against r²SCAN": {"on_each_member's_sign": {"agree": 3, "disagree": 0}, "on_each_pair's_order": {"agree": 1, "disagree": 0, "too_close_to_tell": 2}, "mean_difference": -1.0, "mean_absolute_difference_as_percent_of_the_mean_size": 13.5, "mean_absolute_difference_in_changes_between_members_as_percent_of_their_mean_size": null}, "HSE06, relaxed against r²SCAN": {"on_each_member's_sign": {"agree": 3, "disagree": 0}, "on_each_pair's_order": {"agree": 2, "disagree": 0, "too_close_to_tell": 1}, "mean_difference": -0.267, "mean_absolute_difference_as_percent_of_the_mean_size": 3.6, "mean_absolute_difference_in_changes_between_members_as_percent_of_their_mean_size": null}}}, {"quantity": "the mean over sites of the barrier of the lowest hop found at charge +1 (the proton moves to another O), in eV", "methods_and_checks": ["Plane-wave PAW DFT, in periodic amorphous cells of 52 to 72 metal atoms that a learned potential quenched and r²SCAN relaxed. r²SCAN found the structures, and the hybrids are single points there. DD-PBE0 has 1/ε∞ of exact exchange, and HISS is a double range-separated hybrid. \"HSE06, relaxed\" is no single point, but has each structure converged again in HSE06. At each charge DFT relaxed starting structures about the site, and for a full shell that stayed there a learned potential proposed more. The lowest form at the site was taken, which needn't be the lowest in the cell. Where hops were searched, it then settled, step by step, into any lower minimum that it reaches with its electrons kept, either over less than 0.2 eV or, if that minimum is no hop away, by a way no higher than its lowest hop. Values are for the settled form unless they say otherwise. H was searched throughout one sphere, of radius 3.5 Å about an O, so its forms lie at different places. At +1 it's a hydroxyl. At −1 it was searched as H⁻ on metal, and separately as a hydroxyl beside two electrons that metals trap within 4.2 Å of the H, and a level takes the lower of those in each method unless it says otherwise. That second search mostly began by drawing two metals together as the O between them made way, or by making room for a lone pair on any Sn, Sb or Ge. It had no learned potential, hops or settling, so how fast its form arises is unknown, and charge 0 wasn't started from it. A hop moves an O or H by over 1.5 Å to another site, or changes what an H is bonded to. It keeps any trapped electrons at every minimum and saddle on its way, and in r²SCAN has a barrier back of at least 0.15 eV. Its barrier is r²SCAN's highest saddle over the start, with no zero-point energy or correction for images. Where it has several, those within 0.1 eV of that one were tested too, and some lower ones, as where its prefactor is large. Its rate adds the waiting time over any of them that lengthens the wait by a quarter or more in some method. An untested one may still be the slowest. A rate is along that one way, and counts no time in any minimum but the start. A hop's end may fall further. A single hop may be undone, so these aren't the activation energies of diffusion. A hop is a site's lowest of its sort in r²SCAN, even where the defect would sooner ionise. A site has no value where none of that sort was converged, and may have none where its search suggests a lower one, so those that have one needn't be typical. Nor has it one in a method in which the hop is shallow, with a filled level at its start or a counted saddle over the conduction edge or within 0.3 eV of it. Two sites of a cell that give the same values, as where they lead to one form, count once. The methods share their sites, so they can agree on a difference that is only the sites' scatter, and the margin is only about one standard error of a difference. A random sample of defects was repeated, across some tens of amorphous oxides of In or Sn with various other cations. Against the RPA at the same structures, 227 barriers differed by 14% of their mean in r²SCAN, 8% in HSE06, 7% in DD-PBE0 and 18% in HISS (root mean squares). On average r²SCAN's were 7% lower, and HISS's 7% higher. The following tests are of the same methods in amorphous In–Ga–Zn oxides, and not in this film. Converged again in cells eight times as large, in r²SCAN at the lower cutoff, 61 barriers moved by 0.10 eV (root mean square; 12% of their mean), and most where the defect rearranges the film widely. Nine more had saddles whose filled level lay over r²SCAN's conduction edge or within 0.3 eV of it, and at least four of those ionised. Even with their electrons kept at the defect, the nine fell by 25% on average (17% in HSE06 at those structures), and two by over 75%. Nothing that this method gives for defects in this film has been checked against measurements. Against six measured amorphous oxides with Sn or Mg, HSE06's gaps were on average 31% too narrow, and HISS's and DD-PBE0's 12 and 15% off (root mean squares). What follows is of the same method in oxides of In, Ga and Zn alone. We found no measurement of single hops in a film, or of H⁻'s, so only H⁺'s long-range diffusion was tested. For H⁺ in crystalline In₂O₃, HSE06's diffusivity at 450 °C was 6 times the measured one, within our bar of 30 times, but its activation energy was 44% (0.21 eV) too high, which misses our bar of 25%. In amorphous InGaZnO₄, HSE06's diffusivity (a geometric mean of eight cells) was off from four measured ones by a factor of 12 (from the logarithms' root mean square), within the bar of 30, being about 12 times too low at 100 °C and 19 times too high at 400. Its activation energy was 54% (0.44 eV) over the slope through those four, which misses the bar of 25%, and the other methods' were 46 to 68% over. The search was widened after the first comparison, in which HSE06 had a factor of 14 and 61%. The four are from one study, by way of a later paper's figure, of films rich in H whose ratio we took to be 1:1:1, and don't lie on one line: deuterium's slope up to 200 °C is 0.89 eV, and H's from 300 °C is 1.29. In crystalline ZnO, where we set no bar as measured slopes disagree, HSE06's diffusivity at 300 °C was about 85 times two measured ones, which traps may lower. Models of films' anneals and transistors' drift that were built on like calculations have missed their tests against measurements."], "members": [{"member": "Sn:Zn = 1:2, in cells of 154 atoms, cooled at 30 K/ps", "note": "Over 17 of 18 sites, with a standard error of about 0.07.", "r²SCAN": 0.58, "HSE06": 0.62, "DD-PBE0": 0.63, "HISS": 0.69, "HSE06, relaxed": 0.62}, {"member": "Al:Sn:Zn = 1:2:4, in cells of 165 atoms, cooled at 30 K/ps", "note": "Over 11 of 12 sites, with a standard error of about 0.08.", "r²SCAN": 0.6, "HSE06": 0.62, "DD-PBE0": 0.64, "HISS": 0.67, "HSE06, relaxed": 0.63}, {"member": "Ga:Sn:Zn = 1:2:4, in cells of 165 atoms, cooled at 30 K/ps", "note": "Over 12 of 12 sites, with a standard error of about 0.08.", "r²SCAN": 0.71, "HSE06": 0.74, "DD-PBE0": 0.75, "HISS": 0.81, "HSE06, relaxed": 0.74}], "agreement": {"margin": 0.12, "all methods": {"on_each_member's_sign": {"agree": 3, "disagree": 0}, "on_each_pair's_order": {"agree": 0, "disagree": 0, "too_close_to_tell": 3}}, "HSE06 against r²SCAN": {"on_each_member's_sign": {"agree": 3, "disagree": 0}, "on_each_pair's_order": {"agree": 0, "disagree": 0, "too_close_to_tell": 3}, "mean_difference": 0.03, "mean_absolute_difference_as_percent_of_the_mean_size": 4.8, "mean_absolute_difference_in_changes_between_members_as_percent_of_their_mean_size": null}, "DD-PBE0 against r²SCAN": {"on_each_member's_sign": {"agree": 3, "disagree": 0}, "on_each_pair's_order": {"agree": 0, "disagree": 0, "too_close_to_tell": 3}, "mean_difference": 0.0433, "mean_absolute_difference_as_percent_of_the_mean_size": 6.9, "mean_absolute_difference_in_changes_between_members_as_percent_of_their_mean_size": null}, "HISS against r²SCAN": {"on_each_member's_sign": {"agree": 3, "disagree": 0}, "on_each_pair's_order": {"agree": 0, "disagree": 0, "too_close_to_tell": 3}, "mean_difference": 0.0933, "mean_absolute_difference_as_percent_of_the_mean_size": 14.8, "mean_absolute_difference_in_changes_between_members_as_percent_of_their_mean_size": null}, "HSE06, relaxed against r²SCAN": {"on_each_member's_sign": {"agree": 3, "disagree": 0}, "on_each_pair's_order": {"agree": 0, "disagree": 0, "too_close_to_tell": 3}, "mean_difference": 0.0333, "mean_absolute_difference_as_percent_of_the_mean_size": 5.3, "mean_absolute_difference_in_changes_between_members_as_percent_of_their_mean_size": null}}}, {"quantity": "the mean over sites of log10 of the rate per second of the lowest hop found at charge +1 (the proton moves to another O), at 400 °C", "methods_and_checks": ["Plane-wave PAW DFT, in periodic amorphous cells of 52 to 72 metal atoms that a learned potential quenched and r²SCAN relaxed. r²SCAN found the structures, and the hybrids are single points there. DD-PBE0 has 1/ε∞ of exact exchange, and HISS is a double range-separated hybrid. \"HSE06, relaxed\" is no single point, but has each structure converged again in HSE06. At each charge DFT relaxed starting structures about the site, and for a full shell that stayed there a learned potential proposed more. The lowest form at the site was taken, which needn't be the lowest in the cell. Where hops were searched, it then settled, step by step, into any lower minimum that it reaches with its electrons kept, either over less than 0.2 eV or, if that minimum is no hop away, by a way no higher than its lowest hop. Values are for the settled form unless they say otherwise. H was searched throughout one sphere, of radius 3.5 Å about an O, so its forms lie at different places. At +1 it's a hydroxyl. At −1 it was searched as H⁻ on metal, and separately as a hydroxyl beside two electrons that metals trap within 4.2 Å of the H, and a level takes the lower of those in each method unless it says otherwise. That second search mostly began by drawing two metals together as the O between them made way, or by making room for a lone pair on any Sn, Sb or Ge. It had no learned potential, hops or settling, so how fast its form arises is unknown, and charge 0 wasn't started from it. A hop moves an O or H by over 1.5 Å to another site, or changes what an H is bonded to. It keeps any trapped electrons at every minimum and saddle on its way, and in r²SCAN has a barrier back of at least 0.15 eV. Its barrier is r²SCAN's highest saddle over the start, with no zero-point energy or correction for images. Where it has several, those within 0.1 eV of that one were tested too, and some lower ones, as where its prefactor is large. Its rate adds the waiting time over any of them that lengthens the wait by a quarter or more in some method. An untested one may still be the slowest. A rate is along that one way, and counts no time in any minimum but the start. A hop's end may fall further. A single hop may be undone, so these aren't the activation energies of diffusion. A hop is a site's lowest of its sort in r²SCAN, even where the defect would sooner ionise. A site has no value where none of that sort was converged, and may have none where its search suggests a lower one, so those that have one needn't be typical. Nor has it one in a method in which the hop is shallow, with a filled level at its start or a counted saddle over the conduction edge or within 0.3 eV of it. Rates are from harmonic transition-state theory with quantum modes and no thermal expansion, times Skodje and Truhlar's tunnelling factor for a parabolic barrier. A prefactor is one saddle's rate divided by exp(−barrier/kT), so it includes the zero-point energy, which the barrier leaves out. Every method's rate has r²SCAN's prefactor, in which any other mode within 15 cm⁻¹ of zero counts as 15. Two sites of a cell that give the same values, as where they lead to one form, count once. The methods share their sites, so they can agree on a difference that is only the sites' scatter, and the margin is only about one standard error of a difference. A random sample of defects was repeated, across some tens of amorphous oxides of In or Sn with various other cations. Against the RPA at the same structures, 227 barriers differed by 14% of their mean in r²SCAN, 8% in HSE06, 7% in DD-PBE0 and 18% in HISS (root mean squares). On average r²SCAN's were 7% lower, and HISS's 7% higher. The following tests are of the same methods in amorphous In–Ga–Zn oxides, and not in this film. Converged again in cells eight times as large, in r²SCAN at the lower cutoff, 61 barriers moved by 0.10 eV (root mean square; 12% of their mean), and most where the defect rearranges the film widely. Nine more had saddles whose filled level lay over r²SCAN's conduction edge or within 0.3 eV of it, and at least four of those ionised. Even with their electrons kept at the defect, the nine fell by 25% on average (17% in HSE06 at those structures), and two by over 75%. Nothing that this method gives for defects in this film has been checked against measurements. Against six measured amorphous oxides with Sn or Mg, HSE06's gaps were on average 31% too narrow, and HISS's and DD-PBE0's 12 and 15% off (root mean squares). What follows is of the same method in oxides of In, Ga and Zn alone. We found no measurement of single hops in a film, or of H⁻'s, so only H⁺'s long-range diffusion was tested. For H⁺ in crystalline In₂O₃, HSE06's diffusivity at 450 °C was 6 times the measured one, within our bar of 30 times, but its activation energy was 44% (0.21 eV) too high, which misses our bar of 25%. In amorphous InGaZnO₄, HSE06's diffusivity (a geometric mean of eight cells) was off from four measured ones by a factor of 12 (from the logarithms' root mean square), within the bar of 30, being about 12 times too low at 100 °C and 19 times too high at 400. Its activation energy was 54% (0.44 eV) over the slope through those four, which misses the bar of 25%, and the other methods' were 46 to 68% over. The search was widened after the first comparison, in which HSE06 had a factor of 14 and 61%. The four are from one study, by way of a later paper's figure, of films rich in H whose ratio we took to be 1:1:1, and don't lie on one line: deuterium's slope up to 200 °C is 0.89 eV, and H's from 300 °C is 1.29. In crystalline ZnO, where we set no bar as measured slopes disagree, HSE06's diffusivity at 300 °C was about 85 times two measured ones, which traps may lower. Models of films' anneals and transistors' drift that were built on like calculations have missed their tests against measurements."], "members": [{"member": "Sn:Zn = 1:2, in cells of 154 atoms, cooled at 30 K/ps", "note": "Over 17 of 18 sites, with a standard error of about 0.46. At 1 of the 18 sites the hop is too fast for the theory in some method, and the mean takes its formula's rate all the same, up to kT/h.", "r²SCAN": 9.3, "HSE06": 9.1, "DD-PBE0": 9.0, "HISS": 8.5, "HSE06, relaxed": 9.1}, {"member": "Al:Sn:Zn = 1:2:4, in cells of 165 atoms, cooled at 30 K/ps", "note": "Over 11 of 12 sites, with a standard error of about 0.49.", "r²SCAN": 8.8, "HSE06": 8.7, "DD-PBE0": 8.6, "HISS": 8.4, "HSE06, relaxed": 8.7}, {"member": "Ga:Sn:Zn = 1:2:4, in cells of 165 atoms, cooled at 30 K/ps", "note": "Over 12 of 12 sites, with a standard error of about 0.65.", "r²SCAN": 8.4, "HSE06": 8.2, "DD-PBE0": 8.1, "HISS": 7.6, "HSE06, relaxed": 8.2}], "agreement": {"margin": 0.92, "all methods": {"on_each_member's_sign": {"agree": 3, "disagree": 0}, "on_each_pair's_order": {"agree": 0, "disagree": 0, "too_close_to_tell": 3}}, "HSE06 against r²SCAN": {"on_each_member's_sign": {"agree": 3, "disagree": 0}, "on_each_pair's_order": {"agree": 0, "disagree": 0, "too_close_to_tell": 3}, "mean_difference": -0.167, "mean_absolute_difference_as_percent_of_the_mean_size": 1.9, "mean_absolute_difference_in_changes_between_members_as_percent_of_their_mean_size": null}, "DD-PBE0 against r²SCAN": {"on_each_member's_sign": {"agree": 3, "disagree": 0}, "on_each_pair's_order": {"agree": 0, "disagree": 0, "too_close_to_tell": 3}, "mean_difference": -0.267, "mean_absolute_difference_as_percent_of_the_mean_size": 3.0, "mean_absolute_difference_in_changes_between_members_as_percent_of_their_mean_size": null}, "HISS against r²SCAN": {"on_each_member's_sign": {"agree": 3, "disagree": 0}, "on_each_pair's_order": {"agree": 0, "disagree": 0, "too_close_to_tell": 3}, "mean_difference": -0.667, "mean_absolute_difference_as_percent_of_the_mean_size": 7.5, "mean_absolute_difference_in_changes_between_members_as_percent_of_their_mean_size": null}, "HSE06, relaxed against r²SCAN": {"on_each_member's_sign": {"agree": 3, "disagree": 0}, "on_each_pair's_order": {"agree": 0, "disagree": 0, "too_close_to_tell": 3}, "mean_difference": -0.167, "mean_absolute_difference_as_percent_of_the_mean_size": 1.9, "mean_absolute_difference_in_changes_between_members_as_percent_of_their_mean_size": null}}}, {"quantity": "the mean over sites of the barrier of the lowest hop found at charge −1 (from H on metal to a hydroxyl), in eV", "methods_and_checks": ["Plane-wave PAW DFT, in periodic amorphous cells of 52 to 72 metal atoms that a learned potential quenched and r²SCAN relaxed. r²SCAN found the structures, and the hybrids are single points there. DD-PBE0 has 1/ε∞ of exact exchange, and HISS is a double range-separated hybrid. \"HSE06, relaxed\" is no single point, but has each structure converged again in HSE06. At each charge DFT relaxed starting structures about the site, and for a full shell that stayed there a learned potential proposed more. The lowest form at the site was taken, which needn't be the lowest in the cell. Where hops were searched, it then settled, step by step, into any lower minimum that it reaches with its electrons kept, either over less than 0.2 eV or, if that minimum is no hop away, by a way no higher than its lowest hop. Values are for the settled form unless they say otherwise. H was searched throughout one sphere, of radius 3.5 Å about an O, so its forms lie at different places. At +1 it's a hydroxyl. At −1 it was searched as H⁻ on metal, and separately as a hydroxyl beside two electrons that metals trap within 4.2 Å of the H, and a level takes the lower of those in each method unless it says otherwise. That second search mostly began by drawing two metals together as the O between them made way, or by making room for a lone pair on any Sn, Sb or Ge. It had no learned potential, hops or settling, so how fast its form arises is unknown, and charge 0 wasn't started from it. A hop moves an O or H by over 1.5 Å to another site, or changes what an H is bonded to. It keeps any trapped electrons at every minimum and saddle on its way, and in r²SCAN has a barrier back of at least 0.15 eV. Its barrier is r²SCAN's highest saddle over the start, with no zero-point energy or correction for images. Where it has several, those within 0.1 eV of that one were tested too, and some lower ones, as where its prefactor is large. Its rate adds the waiting time over any of them that lengthens the wait by a quarter or more in some method. An untested one may still be the slowest. A rate is along that one way, and counts no time in any minimum but the start. A hop's end may fall further. A single hop may be undone, so these aren't the activation energies of diffusion. A hop is a site's lowest of its sort in r²SCAN, even where the defect would sooner ionise. A site has no value where none of that sort was converged, and may have none where its search suggests a lower one, so those that have one needn't be typical. Nor has it one in a method in which the hop is shallow, with a filled level at its start or a counted saddle over the conduction edge or within 0.3 eV of it. Two sites of a cell that give the same values, as where they lead to one form, count once. The methods share their sites, so they can agree on a difference that is only the sites' scatter, and the margin is only about one standard error of a difference. A random sample of defects was repeated, across some tens of amorphous oxides of In or Sn with various other cations. Against the RPA at the same structures, 227 barriers differed by 14% of their mean in r²SCAN, 8% in HSE06, 7% in DD-PBE0 and 18% in HISS (root mean squares). On average r²SCAN's were 7% lower, and HISS's 7% higher. The following tests are of the same methods in amorphous In–Ga–Zn oxides, and not in this film. Converged again in cells eight times as large, in r²SCAN at the lower cutoff, 61 barriers moved by 0.10 eV (root mean square; 12% of their mean), and most where the defect rearranges the film widely. Nine more had saddles whose filled level lay over r²SCAN's conduction edge or within 0.3 eV of it, and at least four of those ionised. Even with their electrons kept at the defect, the nine fell by 25% on average (17% in HSE06 at those structures), and two by over 75%. Nothing that this method gives for defects in this film has been checked against measurements. Against six measured amorphous oxides with Sn or Mg, HSE06's gaps were on average 31% too narrow, and HISS's and DD-PBE0's 12 and 15% off (root mean squares). What follows is of the same method in oxides of In, Ga and Zn alone. We found no measurement of single hops in a film, or of H⁻'s, so only H⁺'s long-range diffusion was tested. For H⁺ in crystalline In₂O₃, HSE06's diffusivity at 450 °C was 6 times the measured one, within our bar of 30 times, but its activation energy was 44% (0.21 eV) too high, which misses our bar of 25%. In amorphous InGaZnO₄, HSE06's diffusivity (a geometric mean of eight cells) was off from four measured ones by a factor of 12 (from the logarithms' root mean square), within the bar of 30, being about 12 times too low at 100 °C and 19 times too high at 400. Its activation energy was 54% (0.44 eV) over the slope through those four, which misses the bar of 25%, and the other methods' were 46 to 68% over. The search was widened after the first comparison, in which HSE06 had a factor of 14 and 61%. The four are from one study, by way of a later paper's figure, of films rich in H whose ratio we took to be 1:1:1, and don't lie on one line: deuterium's slope up to 200 °C is 0.89 eV, and H's from 300 °C is 1.29. In crystalline ZnO, where we set no bar as measured slopes disagree, HSE06's diffusivity at 300 °C was about 85 times two measured ones, which traps may lower. Models of films' anneals and transistors' drift that were built on like calculations have missed their tests against measurements."], "members": [{"member": "Sn:Zn = 1:2, in cells of 154 atoms, cooled at 30 K/ps", "note": "Over 6 of 18 sites, with a standard error of about 0.10. In r²SCAN the defect would probably ionise first at 1 of them.", "r²SCAN": 0.81, "HSE06": 0.86, "DD-PBE0": 0.9, "HISS": 1.08, "HSE06, relaxed": 0.86}, {"member": "Al:Sn:Zn = 1:2:4, in cells of 165 atoms, cooled at 30 K/ps", "note": "Over 8 of 12 sites, with a standard error of about 0.14. In r²SCAN the hop is shallow at 2 of them, where a larger cell would probably lower its barrier.", "HSE06": 0.93, "DD-PBE0": 0.98, "HISS": 1.13, "HSE06, relaxed": 0.93}, {"member": "Ga:Sn:Zn = 1:2:4, in cells of 165 atoms, cooled at 30 K/ps", "note": "Over 8 of 12 sites, with a standard error of about 0.18. In r²SCAN the hop is shallow at 4 of them, where a larger cell would probably lower its barrier.", "HSE06": 0.9, "DD-PBE0": 0.95, "HISS": 1.15, "HSE06, relaxed": 0.9}], "agreement": {"margin": 0.25, "all methods": {"on_each_member's_sign": {"agree": 3, "disagree": 0}, "on_each_pair's_order": {"agree": 0, "disagree": 0, "too_close_to_tell": 3}}, "DD-PBE0 against HSE06": {"on_each_member's_sign": {"agree": 3, "disagree": 0}, "on_each_pair's_order": {"agree": 0, "disagree": 0, "too_close_to_tell": 3}, "mean_difference": 0.0467, "mean_absolute_difference_as_percent_of_the_mean_size": 5.2, "mean_absolute_difference_in_changes_between_members_as_percent_of_their_mean_size": null}, "HISS against HSE06": {"on_each_member's_sign": {"agree": 3, "disagree": 0}, "on_each_pair's_order": {"agree": 0, "disagree": 0, "too_close_to_tell": 3}, "mean_difference": 0.223, "mean_absolute_difference_as_percent_of_the_mean_size": 24.9, "mean_absolute_difference_in_changes_between_members_as_percent_of_their_mean_size": null}, "HSE06, relaxed against HSE06": {"on_each_member's_sign": {"agree": 3, "disagree": 0}, "on_each_pair's_order": {"agree": 0, "disagree": 0, "too_close_to_tell": 3}, "mean_difference": 0.0, "mean_absolute_difference_as_percent_of_the_mean_size": 0.0, "mean_absolute_difference_in_changes_between_members_as_percent_of_their_mean_size": null}}}, {"quantity": "the mean over sites of log10 of the rate per second of the lowest hop found at charge −1 (from H on metal to a hydroxyl), at 400 °C", "methods_and_checks": ["Plane-wave PAW DFT, in periodic amorphous cells of 52 to 72 metal atoms that a learned potential quenched and r²SCAN relaxed. r²SCAN found the structures, and the hybrids are single points there. DD-PBE0 has 1/ε∞ of exact exchange, and HISS is a double range-separated hybrid. \"HSE06, relaxed\" is no single point, but has each structure converged again in HSE06. At each charge DFT relaxed starting structures about the site, and for a full shell that stayed there a learned potential proposed more. The lowest form at the site was taken, which needn't be the lowest in the cell. Where hops were searched, it then settled, step by step, into any lower minimum that it reaches with its electrons kept, either over less than 0.2 eV or, if that minimum is no hop away, by a way no higher than its lowest hop. Values are for the settled form unless they say otherwise. H was searched throughout one sphere, of radius 3.5 Å about an O, so its forms lie at different places. At +1 it's a hydroxyl. At −1 it was searched as H⁻ on metal, and separately as a hydroxyl beside two electrons that metals trap within 4.2 Å of the H, and a level takes the lower of those in each method unless it says otherwise. That second search mostly began by drawing two metals together as the O between them made way, or by making room for a lone pair on any Sn, Sb or Ge. It had no learned potential, hops or settling, so how fast its form arises is unknown, and charge 0 wasn't started from it. A hop moves an O or H by over 1.5 Å to another site, or changes what an H is bonded to. It keeps any trapped electrons at every minimum and saddle on its way, and in r²SCAN has a barrier back of at least 0.15 eV. Its barrier is r²SCAN's highest saddle over the start, with no zero-point energy or correction for images. Where it has several, those within 0.1 eV of that one were tested too, and some lower ones, as where its prefactor is large. Its rate adds the waiting time over any of them that lengthens the wait by a quarter or more in some method. An untested one may still be the slowest. A rate is along that one way, and counts no time in any minimum but the start. A hop's end may fall further. A single hop may be undone, so these aren't the activation energies of diffusion. A hop is a site's lowest of its sort in r²SCAN, even where the defect would sooner ionise. A site has no value where none of that sort was converged, and may have none where its search suggests a lower one, so those that have one needn't be typical. Nor has it one in a method in which the hop is shallow, with a filled level at its start or a counted saddle over the conduction edge or within 0.3 eV of it. Rates are from harmonic transition-state theory with quantum modes and no thermal expansion, times Skodje and Truhlar's tunnelling factor for a parabolic barrier. A prefactor is one saddle's rate divided by exp(−barrier/kT), so it includes the zero-point energy, which the barrier leaves out. Every method's rate has r²SCAN's prefactor, in which any other mode within 15 cm⁻¹ of zero counts as 15. Two sites of a cell that give the same values, as where they lead to one form, count once. The methods share their sites, so they can agree on a difference that is only the sites' scatter, and the margin is only about one standard error of a difference. A random sample of defects was repeated, across some tens of amorphous oxides of In or Sn with various other cations. Against the RPA at the same structures, 227 barriers differed by 14% of their mean in r²SCAN, 8% in HSE06, 7% in DD-PBE0 and 18% in HISS (root mean squares). On average r²SCAN's were 7% lower, and HISS's 7% higher. The following tests are of the same methods in amorphous In–Ga–Zn oxides, and not in this film. Converged again in cells eight times as large, in r²SCAN at the lower cutoff, 61 barriers moved by 0.10 eV (root mean square; 12% of their mean), and most where the defect rearranges the film widely. Nine more had saddles whose filled level lay over r²SCAN's conduction edge or within 0.3 eV of it, and at least four of those ionised. Even with their electrons kept at the defect, the nine fell by 25% on average (17% in HSE06 at those structures), and two by over 75%. Nothing that this method gives for defects in this film has been checked against measurements. Against six measured amorphous oxides with Sn or Mg, HSE06's gaps were on average 31% too narrow, and HISS's and DD-PBE0's 12 and 15% off (root mean squares). What follows is of the same method in oxides of In, Ga and Zn alone. We found no measurement of single hops in a film, or of H⁻'s, so only H⁺'s long-range diffusion was tested. For H⁺ in crystalline In₂O₃, HSE06's diffusivity at 450 °C was 6 times the measured one, within our bar of 30 times, but its activation energy was 44% (0.21 eV) too high, which misses our bar of 25%. In amorphous InGaZnO₄, HSE06's diffusivity (a geometric mean of eight cells) was off from four measured ones by a factor of 12 (from the logarithms' root mean square), within the bar of 30, being about 12 times too low at 100 °C and 19 times too high at 400. Its activation energy was 54% (0.44 eV) over the slope through those four, which misses the bar of 25%, and the other methods' were 46 to 68% over. The search was widened after the first comparison, in which HSE06 had a factor of 14 and 61%. The four are from one study, by way of a later paper's figure, of films rich in H whose ratio we took to be 1:1:1, and don't lie on one line: deuterium's slope up to 200 °C is 0.89 eV, and H's from 300 °C is 1.29. In crystalline ZnO, where we set no bar as measured slopes disagree, HSE06's diffusivity at 300 °C was about 85 times two measured ones, which traps may lower. Models of films' anneals and transistors' drift that were built on like calculations have missed their tests against measurements."], "members": [{"member": "Sn:Zn = 1:2, in cells of 154 atoms, cooled at 30 K/ps", "note": "Over 6 of 18 sites, with a standard error of about 0.81. In r²SCAN the defect would probably ionise first at 1 of them.", "r²SCAN": 8.1, "HSE06": 7.7, "DD-PBE0": 7.5, "HISS": 6.1, "HSE06, relaxed": 7.7}, {"member": "Al:Sn:Zn = 1:2:4, in cells of 165 atoms, cooled at 30 K/ps", "note": "Over 8 of 12 sites, with a standard error of about 0.87. In r²SCAN the hop is shallow at 2 of them, where a larger cell would probably lower its barrier.", "HSE06": 6.7, "DD-PBE0": 6.3, "HISS": 5.2, "HSE06, relaxed": 6.7}, {"member": "Ga:Sn:Zn = 1:2:4, in cells of 165 atoms, cooled at 30 K/ps", "note": "Over 8 of 12 sites, with a standard error of about 1.12. In r²SCAN the hop is shallow at 4 of them, where a larger cell would probably lower its barrier.", "HSE06": 7.5, "DD-PBE0": 7.2, "HISS": 5.7, "HSE06, relaxed": 7.5}], "agreement": {"margin": 1.59, "all methods": {"on_each_member's_sign": {"agree": 3, "disagree": 0}, "on_each_pair's_order": {"agree": 0, "disagree": 0, "too_close_to_tell": 3}}, "DD-PBE0 against HSE06": {"on_each_member's_sign": {"agree": 3, "disagree": 0}, "on_each_pair's_order": {"agree": 0, "disagree": 0, "too_close_to_tell": 3}, "mean_difference": -0.3, "mean_absolute_difference_as_percent_of_the_mean_size": 4.1, "mean_absolute_difference_in_changes_between_members_as_percent_of_their_mean_size": null}, "HISS against HSE06": {"on_each_member's_sign": {"agree": 3, "disagree": 0}, "on_each_pair's_order": {"agree": 0, "disagree": 0, "too_close_to_tell": 3}, "mean_difference": -1.63, "mean_absolute_difference_as_percent_of_the_mean_size": 22.4, "mean_absolute_difference_in_changes_between_members_as_percent_of_their_mean_size": null}, "HSE06, relaxed against HSE06": {"on_each_member's_sign": {"agree": 3, "disagree": 0}, "on_each_pair's_order": {"agree": 0, "disagree": 0, "too_close_to_tell": 3}, "mean_difference": 0.0, "mean_absolute_difference_as_percent_of_the_mean_size": 0.0, "mean_absolute_difference_in_changes_between_members_as_percent_of_their_mean_size": null}}}]}